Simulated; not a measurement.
{"material": "In in Pd at 550 K", "family": "solutes at the grain boundaries of liners, plugs and other chip metals", "design": {"metal": "Pd", "solute": "In", "kelvin": 550}, "subject": "A solute's segregation to high-angle grain boundaries of a metal", "method": "The DFT code: r²SCAN with PAW at 420 eV and Gaussian smearing of 0.2 eV, extrapolated to none, with spin where the host is Co, and a starting spin on solutes that may keep one. One solute lies in a crystal of 96 to 128 atoms, or at one of three high-angle boundaries in a periodic bicrystal of 80 to 112. The learned potential PET-OMat (or PET-MAD, for Ti, and for O and F in Co, Mo and W) picks up to four sites at each, and DFT relaxes them. The boundaries' widths, the harmonic vibrations and the thermal expansion come from such a potential. White and Coghlan's isotherm combines the sites. Each energy is corrected, from DFT's stress, for the strain that the cell would release if the grain could swell or the boundary widen. The boundary's stiffness is the potential's.", "check_against_measurements": {"summary": "No usable free energy of one solute was found measured in any of these metals, so the checks are on others. On fourteen pairs in Cu, Ni, Al, Pt and Nb, the change between two solutes was 0.28 eV off, against 0.46 for predicting no change, and on ten in Fe it was 0.55 against 0.35, mostly since P and S were 1.1 and 0.7 eV too strong, with nearly every large change in the right direction. The measured values were about 0.6 of ours, so the error grows with the strength. Four pairs in hcp metals were checked, which is too few for a verdict. Ca and Y in Mg (−0.37 and −0.25 eV) were near the −0.32 and −0.27 that we derived from single boundaries' profiles (Mouhib 2024, whose own value from the peak is about −0.16, and Robson 2016). Co and Cr in Zr were too strong by 1.2 and 0.5 eV, against tracer diffusion's −0.07 and 0 (Corvalán Moya 2007), and the cause is unchecked. In an as-grown Ru film, which needn't be at equilibrium, one impurity that segregates in our calculation wasn't enriched at the boundaries (Wang and co-workers). Nothing checks the deepest site or the added volume, and the clean boundaries' energies, which the reports print, failed a check against hot metals, by threefold in W and Mo.", "properties": {"free energy of segregation to the boundaries": {"bar": "unchecked", "least_change_taken_as_resolved": "0.7 eV"}}, "failed": {"a clean boundary's energy": "an error in a change of 0.60 in the logarithm, against a bar of 0.30 and 0.50 for predicting no change"}}, "limits": "Three ordered boundaries stand for a polycrystal's. The sites fill independently, so solutes neither attract nor repel one another, beyond their own images 5 to 10 Å away. Whether the solute would dissolve or precipitate isn't tested. A site is set aside if the boundary rebuilds around it and stays so without the solute. In the small cell one grain can slide about 1 Å towards a solute. Such sites are kept, and their number is rough. A solute with no preference comes out near −0.05 eV, since the sites that are counted can make several monolayers. The boundaries in Ti, hcp Co and Au include twins or other boundaries of low energy, since some that are more general rebuild in the potential. r²SCAN in the DFT code gives hcp Co a fault of −75 mJ/m², against a measured 27 (Korner 1983), and magnetises Pd, which is held nonmagnetic here. The causes are unchecked. A solute with spin starts from one state in each cell, and no lower one is sought. In test cells of non-magnetic metals, of which only Cu's had a grain boundary, other starts lowered none by more than 0.13 eV, except Co in Au (0.7 eV). At the twist boundaries of Ti and hcp Co, the k-mesh lacks some of the cell's symmetry along its long axis, which the DFT code may warn of. The effect wasn't measured.", "values": [{"property": "volume that one dissolved atom adds", "value": 3.927, "unit": "Å³"}, {"property": "free energy of segregation to the boundaries", "value": -0.092, "unit": "eV"}, {"property": "segregation energy at the deepest site that was calculated", "value": -0.151, "unit": "eV"}], "free_energy_of_segregation_eV_by_kelvin": {"400": -0.095, "500": -0.093, "600": -0.091, "700": -0.09, "800": -0.089, "900": -0.087}, "report": "Pd is fcc here, with a = 3.908 Å and a bulk modulus of 184 GPa.\nIn the grain, In (in place of one Pd, 12 neighbours at 2.78 Å and the next at 3.92) changes the volume by +3.93 Å³, or +26% of one Pd atom's. The learned potential PET-OMat relaxed that cell, and r²SCAN's forces on it were too small to ask for a further step.\nThe energy to move one In from the grain to each site, without vibrations, so that a negative one attracts it. The learned potential PET-OMat picked and first relaxed these sites, and r²SCAN in the DFT code relaxed them further wherever its forces asked for that. A site's number names a place in that clean boundary, and is the same for every solute in this metal. Its count can take in other sites that are nearly alike.\n  Σ5(210) tilt, clean 0.96 J/m² at 0 K:\n    -0.15 eV, counted as 5.9 sites/nm² (in place of one Pd, 0.0 Å from site 4, 12 neighbours at 2.83–2.96 Å and the next at 3.86)\n    -0.13 eV, counted as 11.7 sites/nm² (in place of one Pd, 0.1 Å from site 2, 10 neighbours at 2.50–2.94 Å and the next at 3.78)\n    -0.12 eV, counted as 11.7 sites/nm² (in place of one Pd, 0.1 Å from site 5, 11 neighbours at 2.69–2.94 Å and the next at 3.58)\n  Σ9(221) tilt, clean 0.80 J/m² at 0 K:\n    -0.08 eV, counted as 4.4 sites/nm² (in place of one Pd, 0.0 Å from site 8, with like sites only 2.76 Å apart, 12 neighbours at 2.73–2.84 Å and the next at 3.86)\n    -0.07 eV, counted as 8.7 sites/nm² (in place of one Pd, 0.0 Å from site 5, with like sites only 2.76 Å apart, 11 neighbours at 2.73–2.86 Å and the next at 3.34)\n    -0.05 eV, counted as 8.7 sites/nm² (in place of one Pd, 0.1 Å from site 3, with like sites only 2.76 Å apart, 11 neighbours at 2.61–3.17 Å and the next at 3.73)\n  Σ5(100) twist, clean 0.73 J/m² at 0 K:\n    -0.10 eV, counted as 21.0 sites/nm² (in place of one Pd, 0.0 Å from site 1, with like sites only 2.55 Å apart, 10 neighbours at 2.57–2.87 Å and the next at 3.45)\n    -0.10 eV, counted as 5.2 sites/nm² (in place of one Pd, 0.0 Å from site 2, 12 neighbours at 2.86–2.88 Å and the next at 3.85)\n    -0.08 eV, counted as 21.0 sites/nm² (in place of one Pd, 0.0 Å from site 3, with like sites only 2.72 Å apart, 12 neighbours at 2.72–2.88 Å and the next at 3.84)\nTo the three boundaries together, at 550 K and a quarter of a monolayer, the free energy of segregation is -0.09 eV. It would be -0.15 without the vibrations and thermal expansion, which are the learned potential's, on the structures that it relaxed.", "cells": [{"cell": "clean grain", "k_mesh": [6, 6, 6], "energy_eV": -754458.8097940629, "stress_GPa": [[-0.1881, 0.0, 0.0], [0.0, -0.1881, -0.0], [0.0, -0.0, -0.1881]], "total_site_moment_bohr_magnetons": 0.0, "start_made_by": "the ideal lattice", "start_angstrom": {"symbols": ["Pd", "Pd", "Pd", "Pd", "Pd", "Pd", "Pd", "Pd", "Pd", "Pd", "Pd", "Pd", "Pd", "Pd", "Pd", "Pd", "Pd", "Pd", "Pd", "Pd", "Pd", "Pd", "Pd", "Pd", "Pd", "Pd", "Pd", "Pd", "Pd", "Pd", "Pd", "Pd", "Pd", "Pd", "Pd", "Pd", "Pd", "Pd", "Pd", "Pd", "Pd", "Pd", "Pd", "Pd", "Pd", "Pd", "Pd", "Pd", "Pd", "Pd", "Pd", "Pd", "Pd", "Pd", "Pd", "Pd", "Pd", "Pd", "Pd", "Pd", "Pd", "Pd", "Pd", "Pd", "Pd", "Pd", "Pd", "Pd", "Pd", "Pd", "Pd", "Pd", "Pd", "Pd", "Pd", "Pd", "Pd", "Pd", "Pd", "Pd", "Pd", "Pd", "Pd", "Pd", "Pd", "Pd", "Pd", "Pd", "Pd", "Pd", "Pd", "Pd", "Pd", "Pd", "Pd", "Pd", "Pd", "Pd", "Pd", "Pd", "Pd", "Pd", "Pd", "Pd", "Pd", "Pd", "Pd", "Pd"], "cell": [[11.7243, 0.0, 0.0], [0.0, 11.7243, 0.0], [0.0, 0.0, 11.7243]], "positions": [[0.0, 0.0, 0.0], [0.0, 1.95405, 1.95405], [1.95405, 0.0, 1.95405], [1.95405, 1.95405, 0.0], [0.0, 0.0, 3.9081], [0.0, 1.95405, 5.86215], [1.95405, 0.0, 5.86215], [1.95405, 1.95405, 3.9081], [0.0, 0.0, 7.8162], [0.0, 1.95405, 9.77025], [1.95405, 0.0, 9.77025], [1.95405, 1.95405, 7.8162], [0.0, 3.9081, 0.0], [0.0, 5.86215, 1.95405], [1.95405, 3.9081, 1.95405], [1.95405, 5.86215, 0.0], [0.0, 3.9081, 3.9081], [0.0, 5.86215, 5.86215], [1.95405, 3.9081, 5.86215], [1.95405, 5.86215, 3.9081], [0.0, 3.9081, 7.8162], [0.0, 5.86215, 9.77025], [1.95405, 3.9081, 9.77025], [1.95405, 5.86215, 7.8162], [0.0, 7.8162, 0.0], [0.0, 9.77025, 1.95405], [1.95405, 7.8162, 1.95405], [1.95405, 9.77025, 0.0], [0.0, 7.8162, 3.9081], [0.0, 9.77025, 5.86215], [1.95405, 7.8162, 5.86215], [1.95405, 9.77025, 3.9081], [0.0, 7.8162, 7.8162], [0.0, 9.77025, 9.77025], [1.95405, 7.8162, 9.77025], [1.95405, 9.77025, 7.8162], [3.9081, 0.0, 0.0], [3.9081, 1.95405, 1.95405], [5.86215, 0.0, 1.95405], [5.86215, 1.95405, 0.0], [3.9081, 0.0, 3.9081], [3.9081, 1.95405, 5.86215], [5.86215, 0.0, 5.86215], [5.86215, 1.95405, 3.9081], [3.9081, 0.0, 7.8162], [3.9081, 1.95405, 9.77025], [5.86215, 0.0, 9.77025], [5.86215, 1.95405, 7.8162], [3.9081, 3.9081, 0.0], [3.9081, 5.86215, 1.95405], [5.86215, 3.9081, 1.95405], [5.86215, 5.86215, 0.0], [3.9081, 3.9081, 3.9081], [3.9081, 5.86215, 5.86215], [5.86215, 3.9081, 5.86215], [5.86215, 5.86215, 3.9081], [3.9081, 3.9081, 7.8162], [3.9081, 5.86215, 9.77025], [5.86215, 3.9081, 9.77025], [5.86215, 5.86215, 7.8162], [3.9081, 7.8162, 0.0], [3.9081, 9.77025, 1.95405], [5.86215, 7.8162, 1.95405], [5.86215, 9.77025, 0.0], [3.9081, 7.8162, 3.9081], [3.9081, 9.77025, 5.86215], [5.86215, 7.8162, 5.86215], [5.86215, 9.77025, 3.9081], [3.9081, 7.8162, 7.8162], [3.9081, 9.77025, 9.77025], [5.86215, 7.8162, 9.77025], [5.86215, 9.77025, 7.8162], [7.8162, 0.0, 0.0], [7.8162, 1.95405, 1.95405], [9.77025, 0.0, 1.95405], [9.77025, 1.95405, 0.0], [7.8162, 0.0, 3.9081], [7.8162, 1.95405, 5.86215], [9.77025, 0.0, 5.86215], [9.77025, 1.95405, 3.9081], [7.8162, 0.0, 7.8162], [7.8162, 1.95405, 9.77025], [9.77025, 0.0, 9.77025], [9.77025, 1.95405, 7.8162], [7.8162, 3.9081, 0.0], [7.8162, 5.86215, 1.95405], [9.77025, 3.9081, 1.95405], [9.77025, 5.86215, 0.0], [7.8162, 3.9081, 3.9081], [7.8162, 5.86215, 5.86215], [9.77025, 3.9081, 5.86215], [9.77025, 5.86215, 3.9081], [7.8162, 3.9081, 7.8162], [7.8162, 5.86215, 9.77025], [9.77025, 3.9081, 9.77025], [9.77025, 5.86215, 7.8162], [7.8162, 7.8162, 0.0], [7.8162, 9.77025, 1.95405], [9.77025, 7.8162, 1.95405], [9.77025, 9.77025, 0.0], [7.8162, 7.8162, 3.9081], [7.8162, 9.77025, 5.86215], [9.77025, 7.8162, 5.86215], [9.77025, 9.77025, 3.9081], [7.8162, 7.8162, 7.8162], [7.8162, 9.77025, 9.77025], [9.77025, 7.8162, 9.77025], [9.77025, 9.77025, 7.8162]]}, "relaxed_by_dft_angstrom": {"symbols": ["Pd", "Pd", "Pd", "Pd", "Pd", "Pd", "Pd", "Pd", "Pd", "Pd", "Pd", "Pd", "Pd", "Pd", "Pd", "Pd", "Pd", "Pd", "Pd", "Pd", "Pd", "Pd", "Pd", "Pd", "Pd", "Pd", "Pd", "Pd", "Pd", "Pd", "Pd", "Pd", "Pd", "Pd", "Pd", "Pd", "Pd", "Pd", "Pd", "Pd", "Pd", "Pd", "Pd", "Pd", "Pd", "Pd", "Pd", "Pd", "Pd", "Pd", "Pd", "Pd", "Pd", "Pd", "Pd", "Pd", "Pd", "Pd", "Pd", "Pd", "Pd", "Pd", "Pd", "Pd", "Pd", "Pd", "Pd", "Pd", "Pd", "Pd", "Pd", "Pd", "Pd", "Pd", "Pd", "Pd", "Pd", "Pd", "Pd", "Pd", "Pd", "Pd", "Pd", "Pd", "Pd", "Pd", "Pd", "Pd", "Pd", "Pd", "Pd", "Pd", "Pd", "Pd", "Pd", "Pd", "Pd", "Pd", "Pd", "Pd", "Pd", "Pd", "Pd", "Pd", "Pd", "Pd", "Pd", "Pd"], "cell": [[11.7243, 0.0, 0.0], [0.0, 11.7243, 0.0], [0.0, 0.0, 11.7243]], "positions": [[0.0, 0.0, 0.0], [0.0, 1.95405, 1.95405], [1.95405, 0.0, 1.95405], [1.95405, 1.95405, 0.0], [0.0, 0.0, 3.9081], [0.0, 1.95405, 5.86215], [1.95405, 0.0, 5.86215], [1.95405, 1.95405, 3.9081], [0.0, 0.0, 7.8162], [0.0, 1.95405, 9.77025], [1.95405, 0.0, 9.77025], [1.95405, 1.95405, 7.8162], [0.0, 3.9081, 0.0], [0.0, 5.86215, 1.95405], [1.95405, 3.9081, 1.95405], [1.95405, 5.86215, 0.0], [0.0, 3.9081, 3.9081], [0.0, 5.86215, 5.86215], [1.95405, 3.9081, 5.86215], [1.95405, 5.86215, 3.9081], [0.0, 3.9081, 7.8162], [0.0, 5.86215, 9.77025], [1.95405, 3.9081, 9.77025], [1.95405, 5.86215, 7.8162], [0.0, 7.8162, 0.0], [0.0, 9.77025, 1.95405], [1.95405, 7.8162, 1.95405], [1.95405, 9.77025, 0.0], [0.0, 7.8162, 3.9081], [0.0, 9.77025, 5.86215], [1.95405, 7.8162, 5.86215], [1.95405, 9.77025, 3.9081], [0.0, 7.8162, 7.8162], [0.0, 9.77025, 9.77025], [1.95405, 7.8162, 9.77025], [1.95405, 9.77025, 7.8162], [3.9081, 0.0, 0.0], [3.9081, 1.95405, 1.95405], [5.86215, 0.0, 1.95405], [5.86215, 1.95405, 0.0], [3.9081, 0.0, 3.9081], [3.9081, 1.95405, 5.86215], [5.86215, 0.0, 5.86215], [5.86215, 1.95405, 3.9081], [3.9081, 0.0, 7.8162], [3.9081, 1.95405, 9.77025], [5.86215, 0.0, 9.77025], [5.86215, 1.95405, 7.8162], [3.9081, 3.9081, 0.0], [3.9081, 5.86215, 1.95405], [5.86215, 3.9081, 1.95405], [5.86215, 5.86215, 0.0], [3.9081, 3.9081, 3.9081], [3.9081, 5.86215, 5.86215], [5.86215, 3.9081, 5.86215], [5.86215, 5.86215, 3.9081], [3.9081, 3.9081, 7.8162], [3.9081, 5.86215, 9.77025], [5.86215, 3.9081, 9.77025], [5.86215, 5.86215, 7.8162], [3.9081, 7.8162, 0.0], [3.9081, 9.77025, 1.95405], [5.86215, 7.8162, 1.95405], [5.86215, 9.77025, 0.0], [3.9081, 7.8162, 3.9081], [3.9081, 9.77025, 5.86215], [5.86215, 7.8162, 5.86215], [5.86215, 9.77025, 3.9081], [3.9081, 7.8162, 7.8162], [3.9081, 9.77025, 9.77025], [5.86215, 7.8162, 9.77025], [5.86215, 9.77025, 7.8162], [7.8162, 0.0, 0.0], [7.8162, 1.95405, 1.95405], [9.77025, 0.0, 1.95405], [9.77025, 1.95405, 0.0], [7.8162, 0.0, 3.9081], [7.8162, 1.95405, 5.86215], [9.77025, 0.0, 5.86215], [9.77025, 1.95405, 3.9081], [7.8162, 0.0, 7.8162], [7.8162, 1.95405, 9.77025], [9.77025, 0.0, 9.77025], [9.77025, 1.95405, 7.8162], [7.8162, 3.9081, 0.0], [7.8162, 5.86215, 1.95405], [9.77025, 3.9081, 1.95405], [9.77025, 5.86215, 0.0], [7.8162, 3.9081, 3.9081], [7.8162, 5.86215, 5.86215], [9.77025, 3.9081, 5.86215], [9.77025, 5.86215, 3.9081], [7.8162, 3.9081, 7.8162], [7.8162, 5.86215, 9.77025], [9.77025, 3.9081, 9.77025], [9.77025, 5.86215, 7.8162], [7.8162, 7.8162, 0.0], [7.8162, 9.77025, 1.95405], [9.77025, 7.8162, 1.95405], [9.77025, 9.77025, 0.0], [7.8162, 7.8162, 3.9081], [7.8162, 9.77025, 5.86215], [9.77025, 7.8162, 5.86215], [9.77025, 9.77025, 3.9081], [7.8162, 7.8162, 7.8162], [7.8162, 9.77025, 9.77025], [9.77025, 7.8162, 9.77025], [9.77025, 9.77025, 7.8162]]}}, {"cell": "grain with one In", "site": "in place of one Pd, 12 neighbours at 2.78 Å and the next at 3.92", "energy_from_the_grain_eV": 0.0, "k_mesh": [6, 6, 6], "energy_eV": -753087.0282257136, "stress_GPa": [[-0.6377, 0.0, -0.0], [0.0, -0.6377, 0.0], [-0.0, 0.0, -0.6377]], "total_site_moment_bohr_magnetons": 0.0, "start_made_by": "relaxation in the learned potential PET-OMat", "start_angstrom": {"symbols": ["In", "Pd", "Pd", "Pd", "Pd", "Pd", "Pd", "Pd", "Pd", "Pd", "Pd", "Pd", "Pd", "Pd", "Pd", "Pd", "Pd", "Pd", "Pd", "Pd", "Pd", "Pd", "Pd", "Pd", "Pd", "Pd", "Pd", "Pd", "Pd", "Pd", "Pd", "Pd", "Pd", "Pd", "Pd", "Pd", "Pd", "Pd", "Pd", "Pd", "Pd", "Pd", "Pd", "Pd", "Pd", "Pd", "Pd", "Pd", "Pd", "Pd", "Pd", "Pd", "Pd", "Pd", "Pd", "Pd", "Pd", "Pd", "Pd", "Pd", "Pd", "Pd", "Pd", "Pd", "Pd", "Pd", "Pd", "Pd", "Pd", "Pd", "Pd", "Pd", "Pd", "Pd", "Pd", "Pd", "Pd", "Pd", "Pd", "Pd", "Pd", "Pd", "Pd", "Pd", "Pd", "Pd", "Pd", "Pd", "Pd", "Pd", "Pd", "Pd", "Pd", "Pd", "Pd", "Pd", "Pd", "Pd", "Pd", "Pd", "Pd", "Pd", "Pd", "Pd", "Pd", "Pd", "Pd", "Pd"], "cell": [[11.7243, 0.0, 0.0], [0.0, 11.7243, 0.0], [0.0, 0.0, 11.7243]], "positions": [[0.001141, 0.002503, 0.005775], [0.001141, 1.969597, 1.972869], [1.968235, 0.002503, 1.972869], [1.968235, 1.969597, 0.005775], [0.001141, 0.002503, 3.922651], [0.001141, 1.960292, 5.867925], [1.958931, 0.002503, 5.867925], [1.957235, 1.958597, 3.917841], [0.001141, 0.002503, 7.813199], [0.001141, 1.969597, 9.762982], [1.968235, 0.002503, 9.762982], [1.957235, 1.958597, 7.81801], [0.001141, 3.919379, 0.005775], [0.001141, 5.864653, 1.963564], [1.957235, 3.914569, 1.961869], [1.958931, 5.864653, 0.005775], [0.001141, 3.919964, 3.923236], [0.001141, 5.864653, 5.867925], [1.958113, 3.912623, 5.867925], [1.958113, 5.864653, 3.915895], [0.001141, 3.919964, 7.812615], [0.001141, 5.864653, 9.772286], [1.957235, 3.914569, 9.773981], [1.958113, 5.864653, 7.819955], [0.001141, 7.809927, 0.005775], [0.001141, 9.75971, 1.972869], [1.957235, 7.814738, 1.961869], [1.968235, 9.75971, 0.005775], [0.001141, 7.809343, 3.923236], [0.001141, 9.769014, 5.867925], [1.958113, 7.816683, 5.867925], [1.957235, 9.770709, 3.917841], [0.001141, 7.809343, 7.812615], [0.001141, 9.75971, 9.762982], [1.957235, 7.814738, 9.773981], [1.957235, 9.770709, 7.81801], [3.918017, 0.002503, 0.005775], [3.913207, 1.958597, 1.961869], [5.863291, 0.002503, 1.963564], [5.863291, 1.960292, 0.005775], [3.918602, 0.002503, 3.923236], [3.911262, 1.959474, 5.867925], [5.863291, 0.002503, 5.867925], [5.863291, 1.959474, 3.915895], [3.918602, 0.002503, 7.812615], [3.913207, 1.958597, 9.773981], [5.863291, 0.002503, 9.772286], [5.863291, 1.959474, 7.819955], [3.918602, 3.919964, 0.005775], [3.911262, 5.864653, 1.962746], [5.863291, 3.912623, 1.962746], [5.863291, 5.864653, 0.005775], [3.909438, 3.9108, 3.914072], [3.910992, 5.864653, 5.867925], [5.863291, 3.912354, 5.867925], [5.863291, 5.864653, 3.915626], [3.909438, 3.9108, 7.821778], [3.911262, 5.864653, 9.773104], [5.863291, 3.912623, 9.773104], [5.863291, 5.864653, 7.820224], [3.918602, 7.809343, 0.005775], [3.913207, 9.770709, 1.961869], [5.863291, 7.816683, 1.962746], [5.863291, 9.769014, 0.005775], [3.909438, 7.818506, 3.914072], [3.911262, 9.769832, 5.867925], [5.863291, 7.816952, 5.867925], [5.863291, 9.769832, 3.915895], [3.909438, 7.818506, 7.821778], [3.913207, 9.770709, 9.773981], [5.863291, 7.816683, 9.773104], [5.863291, 9.769832, 7.819955], [7.808566, 0.002503, 0.005775], [7.813376, 1.958597, 1.961869], [9.758348, 0.002503, 1.972869], [9.758348, 1.969597, 0.005775], [7.807981, 0.002503, 3.923236], [7.815321, 1.959474, 5.867925], [9.767652, 0.002503, 5.867925], [9.769348, 1.958597, 3.917841], [7.807981, 0.002503, 7.812615], [7.813376, 1.958597, 9.773981], [9.758348, 0.002503, 9.762982], [9.769348, 1.958597, 7.81801], [7.807981, 3.919964, 0.005775], [7.815321, 5.864653, 1.962746], [9.769348, 3.914569, 1.961869], [9.767652, 5.864653, 0.005775], [7.817145, 3.9108, 3.914072], [7.815591, 5.864653, 5.867925], [9.76847, 3.912623, 5.867925], [9.76847, 5.864653, 3.915895], [7.817145, 3.9108, 7.821778], [7.815321, 5.864653, 9.773104], [9.769348, 3.914569, 9.773981], [9.76847, 5.864653, 7.819955], [7.807981, 7.809343, 0.005775], [7.813376, 9.770709, 1.961869], [9.769348, 7.814738, 1.961869], [9.758348, 9.75971, 0.005775], [7.817145, 7.818506, 3.914072], [7.815321, 9.769832, 5.867925], [9.76847, 7.816683, 5.867925], [9.769348, 9.770709, 3.917841], [7.817145, 7.818506, 7.821778], [7.813376, 9.770709, 9.773981], [9.769348, 7.814738, 9.773981], [9.769348, 9.770709, 7.81801]]}, "relaxed_by_dft_angstrom": {"symbols": ["In", "Pd", "Pd", "Pd", "Pd", "Pd", "Pd", "Pd", "Pd", "Pd", "Pd", "Pd", "Pd", "Pd", "Pd", "Pd", "Pd", "Pd", "Pd", "Pd", "Pd", "Pd", "Pd", "Pd", "Pd", "Pd", "Pd", "Pd", "Pd", "Pd", "Pd", "Pd", "Pd", "Pd", "Pd", "Pd", "Pd", "Pd", "Pd", "Pd", "Pd", "Pd", "Pd", "Pd", "Pd", "Pd", "Pd", "Pd", "Pd", "Pd", "Pd", "Pd", "Pd", "Pd", "Pd", "Pd", "Pd", "Pd", "Pd", "Pd", "Pd", "Pd", "Pd", "Pd", "Pd", "Pd", "Pd", "Pd", "Pd", "Pd", "Pd", "Pd", "Pd", "Pd", "Pd", "Pd", "Pd", "Pd", "Pd", "Pd", "Pd", "Pd", "Pd", "Pd", "Pd", "Pd", "Pd", "Pd", "Pd", "Pd", "Pd", "Pd", "Pd", "Pd", "Pd", "Pd", "Pd", "Pd", "Pd", "Pd", "Pd", "Pd", "Pd", "Pd", "Pd", "Pd", "Pd", "Pd"], "cell": [[11.7243, 0.0, 0.0], [0.0, 11.7243, 0.0], [0.0, 0.0, 11.7243]], "positions": [[0.001141, 0.002503, 0.005775], [0.001141, 1.969597, 1.972869], [1.968235, 0.002503, 1.972869], [1.968235, 1.969597, 0.005775], [0.001141, 0.002503, 3.922651], [0.001141, 1.960292, 5.867925], [1.95893, 0.002503, 5.867925], [1.957235, 1.958597, 3.917841], [0.001141, 0.002503, 7.813199], [0.001141, 1.969597, 9.762982], [1.968235, 0.002503, 9.762982], [1.957235, 1.958597, 7.81801], [0.001141, 3.919379, 0.005775], [0.001141, 5.864653, 1.963564], [1.957235, 3.914569, 1.961869], [1.95893, 5.864653, 0.005775], [0.001141, 3.919964, 3.923236], [0.001141, 5.864653, 5.867925], [1.958113, 3.912623, 5.867925], [1.958113, 5.864653, 3.915895], [0.001141, 3.919964, 7.812615], [0.001141, 5.864653, 9.772286], [1.957235, 3.914569, 9.773981], [1.958113, 5.864653, 7.819955], [0.001141, 7.809927, 0.005775], [0.001141, 9.75971, 1.972869], [1.957235, 7.814738, 1.961869], [1.968235, 9.75971, 0.005775], [0.001141, 7.809343, 3.923236], [0.001141, 9.769014, 5.867925], [1.958113, 7.816683, 5.867925], [1.957235, 9.770709, 3.917841], [0.001141, 7.809343, 7.812615], [0.001141, 9.75971, 9.762982], [1.957235, 7.814738, 9.773981], [1.957235, 9.770709, 7.81801], [3.918017, 0.002503, 0.005775], [3.913207, 1.958597, 1.961869], [5.863291, 0.002503, 1.963564], [5.863291, 1.960292, 0.005775], [3.918602, 0.002503, 3.923236], [3.911261, 1.959474, 5.867925], [5.863291, 0.002503, 5.867925], [5.863291, 1.959474, 3.915895], [3.918602, 0.002503, 7.812615], [3.913207, 1.958597, 9.773981], [5.863291, 0.002503, 9.772286], [5.863291, 1.959474, 7.819955], [3.918602, 3.919964, 0.005775], [3.911261, 5.864653, 1.962746], [5.863291, 3.912623, 1.962746], [5.863291, 5.864653, 0.005775], [3.909438, 3.9108, 3.914072], [3.910992, 5.864653, 5.867925], [5.863291, 3.912354, 5.867925], [5.863291, 5.864653, 3.915626], [3.909438, 3.9108, 7.821778], [3.911261, 5.864653, 9.773104], [5.863291, 3.912623, 9.773104], [5.863291, 5.864653, 7.820224], [3.918602, 7.809343, 0.005775], [3.913207, 9.770709, 1.961869], [5.863291, 7.816683, 1.962746], [5.863291, 9.769014, 0.005775], [3.909438, 7.818506, 3.914072], [3.911261, 9.769832, 5.867925], [5.863291, 7.816952, 5.867925], [5.863291, 9.769832, 3.915895], [3.909438, 7.818506, 7.821778], [3.913207, 9.770709, 9.773981], [5.863291, 7.816683, 9.773104], [5.863291, 9.769832, 7.819955], [7.808566, 0.002503, 0.005775], [7.813376, 1.958597, 1.961869], [9.758348, 0.002503, 1.972869], [9.758348, 1.969597, 0.005775], [7.807981, 0.002503, 3.923236], [7.815321, 1.959474, 5.867925], [9.767652, 0.002503, 5.867925], [9.769348, 1.958597, 3.917841], [7.807981, 0.002503, 7.812615], [7.813376, 1.958597, 9.773981], [9.758348, 0.002503, 9.762982], [9.769348, 1.958597, 7.81801], [7.807981, 3.919964, 0.005775], [7.815321, 5.864653, 1.962746], [9.769348, 3.914569, 1.961869], [9.767652, 5.864653, 0.005775], [7.817144, 3.9108, 3.914072], [7.81559, 5.864653, 5.867925], [9.76847, 3.912623, 5.867925], [9.76847, 5.864653, 3.915895], [7.817144, 3.9108, 7.821778], [7.815321, 5.864653, 9.773104], [9.769348, 3.914569, 9.773981], [9.76847, 5.864653, 7.819955], [7.807981, 7.809343, 0.005775], [7.813376, 9.770709, 1.961869], [9.769348, 7.814738, 1.961869], [9.758348, 9.75971, 0.005775], [7.817144, 7.818506, 3.914072], [7.815321, 9.769832, 5.867925], [9.76847, 7.816683, 5.867925], [9.769348, 9.770709, 3.917841], [7.817144, 7.818506, 7.821778], [7.813376, 9.770709, 9.773981], [9.769348, 7.814738, 9.773981], [9.769348, 9.770709, 7.81801]]}}, {"cell": "clean Σ5(210) tilt boundary", "k_mesh": [4, 4, 2], "energy_eV": -614736.0621304845, "stress_GPa": [[2.4553, -0.009, 0.0613], [-0.009, 2.2455, 0.0176], [0.0613, 0.0176, -0.5007]], "total_site_moment_bohr_magnetons": 0.0, "start_made_by": "relaxation in the learned potential PET-OMat", "start_angstrom": {"symbols": ["Pd", "Pd", "Pd", "Pd", "Pd", "Pd", "Pd", "Pd", "Pd", "Pd", "Pd", "Pd", "Pd", "Pd", "Pd", "Pd", "Pd", "Pd", "Pd", "Pd", "Pd", "Pd", "Pd", "Pd", "Pd", "Pd", "Pd", "Pd", "Pd", "Pd", "Pd", "Pd", "Pd", "Pd", "Pd", "Pd", "Pd", "Pd", "Pd", "Pd", "Pd", "Pd", "Pd", "Pd", "Pd", "Pd", "Pd", "Pd", "Pd", "Pd", "Pd", "Pd", "Pd", "Pd", "Pd", "Pd", "Pd", "Pd", "Pd", "Pd", "Pd", "Pd", "Pd", "Pd", "Pd", "Pd", "Pd", "Pd", "Pd", "Pd", "Pd", "Pd", "Pd", "Pd", "Pd", "Pd", "Pd", "Pd", "Pd", "Pd", "Pd", "Pd", "Pd", "Pd", "Pd", "Pd", "Pd", "Pd"], "cell": [[7.8162, 0.0, 0.0], [0.0, 8.738777, 0.0], [-1.921483, 1.092347, 19.982565]], "positions": [[0.003328, 1.117722, 15.437052], [1.962753, 2.862383, 16.657819], [0.008077, 4.580934, 17.268816], [0.009167, 1.916829, 18.228467], [1.964155, 3.718393, 19.146506], [5.872721, 1.090583, 19.993841], [1.932519, 1.739813, 0.858611], [3.887507, 3.541377, 1.77665], [3.888597, 0.877273, 2.736301], [1.933921, 2.595823, 3.347298], [1.939297, 8.709873, 4.568064], [1.952086, 2.765202, 14.203869], [3.906492, 4.481781, 13.620165], [-0.002989, 1.815455, 12.638717], [1.949822, 3.610019, 11.7161], [1.949211, 0.979267, 10.899016], [-0.005713, 2.729103, 10.002558], [1.947464, 4.47894, 9.1061], [1.946852, 1.848188, 8.289016], [3.899663, 3.642751, 7.3664], [-0.009818, 0.976425, 6.384951], [1.944588, 2.693004, 5.801248], [1.957378, 5.48711, 15.437052], [3.916803, 7.231772, 16.657819], [1.962127, 8.950322, 17.268816], [1.963217, 6.286218, 18.228467], [3.918205, 8.087782, 19.146506], [0.010571, 5.459971, 19.993841], [3.886569, 6.109202, 0.858611], [5.841557, 7.910766, 1.77665], [5.842647, 5.246661, 2.736301], [3.887971, 6.965212, 3.347298], [3.893347, 4.340485, 4.568064], [3.906136, 7.134591, 14.203869], [5.860542, 8.85117, 13.620165], [1.951061, 6.184844, 12.638717], [3.903872, 7.979407, 11.7161], [3.903261, 5.348656, 10.899016], [1.948337, 7.098492, 10.002558], [3.901514, 8.848328, 9.1061], [3.900902, 6.217576, 8.289016], [5.853713, 8.01214, 7.3664], [1.944232, 5.345814, 6.384951], [3.898638, 7.062393, 5.801248], [3.911428, 1.117722, 15.437052], [5.870853, 2.862383, 16.657819], [3.916177, 4.580934, 17.268816], [3.917267, 1.916829, 18.228467], [5.872255, 3.718393, 19.146506], [1.964621, 1.090583, 19.993841], [5.840619, 1.739813, 0.858611], [-0.020593, 3.541377, 1.77665], [-0.019503, 0.877273, 2.736301], [5.842021, 2.595823, 3.347298], [5.847397, 8.709873, 4.568064], [5.860186, 2.765202, 14.203869], [-0.001608, 4.481781, 13.620165], [3.905111, 1.815455, 12.638717], [5.857922, 3.610019, 11.7161], [5.857311, 0.979267, 10.899016], [3.902387, 2.729103, 10.002558], [5.855564, 4.47894, 9.1061], [5.854952, 1.848188, 8.289016], [-0.008437, 3.642751, 7.3664], [3.898282, 0.976425, 6.384951], [5.852688, 2.693004, 5.801248], [5.865478, 5.48711, 15.437052], [0.008703, 7.231772, 16.657819], [5.870227, 8.950322, 17.268816], [5.871317, 6.286218, 18.228467], [0.010105, 8.087782, 19.146506], [3.918671, 5.459971, 19.993841], [-0.021531, 6.109202, 0.858611], [1.933457, 7.910766, 1.77665], [1.934547, 5.246661, 2.736301], [-0.020129, 6.965212, 3.347298], [-0.014753, 4.340485, 4.568064], [-0.001964, 7.134591, 14.203869], [1.952442, 8.85117, 13.620165], [5.859161, 6.184844, 12.638717], [-0.004228, 7.979407, 11.7161], [-0.004839, 5.348656, 10.899016], [5.856437, 7.098492, 10.002558], [-0.006586, 8.848328, 9.1061], [-0.007198, 6.217576, 8.289016], [1.945613, 8.01214, 7.3664], [5.852332, 5.345814, 6.384951], [-0.009462, 7.062393, 5.801248]]}, "relaxed_by_dft_angstrom": {"symbols": ["Pd", "Pd", "Pd", "Pd", "Pd", "Pd", "Pd", "Pd", "Pd", "Pd", "Pd", "Pd", "Pd", "Pd", "Pd", "Pd", "Pd", "Pd", "Pd", "Pd", "Pd", "Pd", "Pd", "Pd", "Pd", "Pd", "Pd", "Pd", "Pd", "Pd", "Pd", "Pd", "Pd", "Pd", "Pd", "Pd", "Pd", "Pd", "Pd", "Pd", "Pd", "Pd", "Pd", "Pd", "Pd", "Pd", "Pd", "Pd", "Pd", "Pd", "Pd", "Pd", "Pd", "Pd", "Pd", "Pd", "Pd", "Pd", "Pd", "Pd", "Pd", "Pd", "Pd", "Pd", "Pd", "Pd", "Pd", "Pd", "Pd", "Pd", "Pd", "Pd", "Pd", "Pd", "Pd", "Pd", "Pd", "Pd", "Pd", "Pd", "Pd", "Pd", "Pd", "Pd", "Pd", "Pd", "Pd", "Pd"], "cell": [[7.8162, 0.0, 0.0], [0.0, 8.738777, 0.0], [-1.921483, 1.092347, 19.982565]], "positions": [[0.003328, 1.117722, 15.437052], [1.962753, 2.862383, 16.657819], [0.008077, 4.580934, 17.268816], [0.009167, 1.916829, 18.228467], [1.964155, 3.718393, 19.146506], [5.872721, 1.090583, 19.993841], [1.932519, 1.739813, 0.858611], [3.887507, 3.541377, 1.77665], [3.888597, 0.877273, 2.736301], [1.933921, 2.595823, 3.347298], [1.939297, 8.709873, 4.568064], [1.952086, 2.765202, 14.203869], [3.906492, 4.481781, 13.620165], [-0.002989, 1.815455, 12.638717], [1.949822, 3.610019, 11.7161], [1.949211, 0.979267, 10.899016], [-0.005713, 2.729103, 10.002558], [1.947464, 4.47894, 9.1061], [1.946852, 1.848188, 8.289016], [3.899663, 3.642751, 7.3664], [-0.009818, 0.976425, 6.384951], [1.944588, 2.693004, 5.801248], [1.957378, 5.48711, 15.437052], [3.916803, 7.231772, 16.657819], [1.962127, 8.950322, 17.268816], [1.963217, 6.286218, 18.228467], [3.918205, 8.087782, 19.146506], [0.010571, 5.459971, 19.993841], [3.886569, 6.109202, 0.858611], [5.841557, 7.910766, 1.77665], [5.842647, 5.246661, 2.736301], [3.887971, 6.965212, 3.347298], [3.893347, 4.340485, 4.568064], [3.906136, 7.134591, 14.203869], [5.860542, 8.85117, 13.620165], [1.951061, 6.184844, 12.638717], [3.903872, 7.979407, 11.7161], [3.903261, 5.348656, 10.899016], [1.948337, 7.098492, 10.002558], [3.901514, 8.848328, 9.1061], [3.900902, 6.217576, 8.289016], [5.853713, 8.01214, 7.3664], [1.944232, 5.345814, 6.384951], [3.898638, 7.062393, 5.801248], [3.911428, 1.117722, 15.437052], [5.870853, 2.862383, 16.657819], [3.916177, 4.580934, 17.268816], [3.917267, 1.916829, 18.228467], [5.872255, 3.718393, 19.146506], [1.964621, 1.090583, 19.993841], [5.840619, 1.739813, 0.858611], [-0.020593, 3.541377, 1.77665], [-0.019503, 0.877273, 2.736301], [5.842021, 2.595823, 3.347298], [5.847397, 8.709873, 4.568064], [5.860186, 2.765202, 14.203869], [-0.001608, 4.481781, 13.620165], [3.905111, 1.815455, 12.638717], [5.857922, 3.610019, 11.7161], [5.857311, 0.979267, 10.899016], [3.902387, 2.729103, 10.002558], [5.855564, 4.47894, 9.1061], [5.854952, 1.848188, 8.289016], [-0.008437, 3.642751, 7.3664], [3.898282, 0.976425, 6.384951], [5.852688, 2.693004, 5.801248], [5.865478, 5.48711, 15.437052], [0.008703, 7.231772, 16.657819], [5.870227, 8.950322, 17.268816], [5.871317, 6.286218, 18.228467], [0.010105, 8.087782, 19.146506], [3.918671, 5.459971, 19.993841], [-0.021531, 6.109202, 0.858611], [1.933457, 7.910766, 1.77665], [1.934547, 5.246661, 2.736301], [-0.020129, 6.965212, 3.347298], [-0.014753, 4.340485, 4.568064], [-0.001964, 7.134591, 14.203869], [1.952442, 8.85117, 13.620165], [5.859161, 6.184844, 12.638717], [-0.004228, 7.979407, 11.7161], [-0.004839, 5.348656, 10.899016], [5.856437, 7.098492, 10.002558], [-0.006586, 8.848328, 9.1061], [-0.007198, 6.217576, 8.289016], [1.945613, 8.01214, 7.3664], [5.852332, 5.345814, 6.384951], [-0.009462, 7.062393, 5.801248]]}}, {"cell": "Σ5(210) tilt boundary with one In", "site": "in place of one Pd, 0.0 Å from site 4, 12 neighbours at 2.83–2.96 Å and the next at 3.86", "energy_from_the_grain_eV": -0.151, "k_mesh": [4, 4, 2], "energy_eV": -613364.433456855, "stress_GPa": [[1.926, -0.0053, 0.0523], [-0.0053, 1.7801, 0.0054], [0.0523, 0.0054, -0.9281]], "total_site_moment_bohr_magnetons": 0.0, "start_made_by": "relaxation in the learned potential PET-OMat", "start_angstrom": {"symbols": ["Pd", "Pd", "Pd", "Pd", "Pd", "Pd", "Pd", "Pd", "Pd", "Pd", "Pd", "Pd", "Pd", "Pd", "Pd", "Pd", "Pd", "Pd", "Pd", "Pd", "Pd", "Pd", "Pd", "Pd", "Pd", "Pd", "Pd", "Pd", "Pd", "Pd", "Pd", "Pd", "Pd", "Pd", "Pd", "Pd", "Pd", "Pd", "Pd", "Pd", "Pd", "Pd", "Pd", "Pd", "Pd", "Pd", "Pd", "Pd", "Pd", "Pd", "Pd", "Pd", "Pd", "Pd", "Pd", "Pd", "Pd", "Pd", "Pd", "Pd", "Pd", "Pd", "Pd", "Pd", "Pd", "Pd", "In", "Pd", "Pd", "Pd", "Pd", "Pd", "Pd", "Pd", "Pd", "Pd", "Pd", "Pd", "Pd", "Pd", "Pd", "Pd", "Pd", "Pd", "Pd", "Pd", "Pd", "Pd"], "cell": [[7.8162, 0.0, 0.0], [0.0, 8.738777, 0.0], [-1.921483, 1.092347, 19.982565]], "positions": [[0.000622, 1.105879, 15.441775], [1.963061, 2.854077, 16.667368], [0.008735, 4.565157, 17.29302], [0.009452, 1.905973, 18.248109], [1.96413, 3.698596, 19.173205], [5.873448, 1.073362, 20.007752], [1.928719, 1.723555, 0.878678], [3.887466, 3.528792, 1.794527], [3.88829, 0.867607, 2.748418], [1.93396, 2.586182, 3.359829], [1.939617, 8.714294, 4.574317], [1.951191, 2.777258, 14.210264], [3.900743, 4.493413, 13.604426], [-0.004733, 1.834329, 12.632637], [1.949479, 3.619715, 11.706211], [1.949256, 0.994535, 10.888936], [-0.008232, 2.742221, 9.996775], [1.947416, 4.494203, 9.101143], [1.947323, 1.86521, 8.288724], [3.900624, 3.663121, 7.367617], [-0.009149, 0.998293, 6.381573], [1.944365, 2.71516, 5.808904], [1.957108, 5.496406, 15.443297], [3.892465, 7.226528, 16.676549], [1.961242, 8.96125, 17.295978], [1.962893, 6.26598, 18.253697], [3.91744, 8.073579, 19.165875], [0.009502, 5.443777, 20.015409], [3.886937, 6.094119, 0.874187], [5.843295, 7.897871, 1.792248], [5.8427, 5.236832, 2.751234], [3.889333, 6.956297, 3.357358], [3.893642, 4.344219, 4.5756], [3.881504, 7.159259, 14.196865], [5.859477, 8.852529, 13.609496], [1.950307, 6.196179, 12.625602], [3.903248, 7.994415, 11.708281], [3.904875, 5.360653, 10.889463], [1.948444, 7.11245, 9.999489], [3.902471, 8.864364, 9.100495], [3.901273, 6.235181, 8.287643], [5.853332, 8.032843, 7.364529], [1.944494, 5.367296, 6.383137], [3.897568, 7.082783, 5.806693], [3.91296, 1.103743, 15.442581], [5.869606, 2.827299, 16.678994], [3.914766, 4.565567, 17.295273], [3.916415, 1.905491, 18.248355], [5.872847, 3.702769, 19.167965], [1.965172, 1.076682, 20.016631], [5.845483, 1.723731, 0.878178], [-0.020323, 3.531214, 1.795352], [-0.018905, 0.866567, 2.749536], [5.842362, 2.585175, 3.359175], [5.847144, 8.714613, 4.574371], [5.858806, 2.758533, 14.201859], [0.002484, 4.493861, 13.605628], [3.905987, 1.834734, 12.632117], [5.857996, 3.622985, 11.71052], [5.8574, 0.991701, 10.89439], [3.905521, 2.742682, 9.996841], [5.856059, 4.496097, 9.10077], [5.854964, 1.864137, 8.288184], [-0.008882, 3.663154, 7.367717], [3.898106, 0.998034, 6.380734], [5.85269, 2.714229, 5.8081], [5.863447, 5.451105, 15.439399], [0.031643, 7.226327, 16.677199], [5.869864, 8.922404, 17.28427], [5.870998, 6.277815, 18.245036], [0.011702, 8.07416, 19.16606], [3.920855, 5.443816, 20.015818], [-0.020749, 6.096299, 0.877333], [1.932306, 7.89752, 1.79314], [1.935163, 5.238005, 2.751982], [-0.020861, 6.954469, 3.361133], [-0.015033, 4.343668, 4.57604], [0.020509, 7.160155, 14.197421], [1.952226, 8.889949, 13.597641], [5.85878, 6.204428, 12.635003], [-0.003755, 7.994222, 11.708421], [-0.006614, 5.360533, 10.890091], [5.856662, 7.114848, 9.996917], [-0.006815, 8.864393, 9.100293], [-0.007164, 6.235497, 8.287774], [1.946539, 8.032669, 7.367695], [5.852993, 5.367844, 6.381592], [-0.008363, 7.08397, 5.808632]]}, "relaxed_by_dft_angstrom": {"symbols": ["Pd", "Pd", "Pd", "Pd", "Pd", "Pd", "Pd", "Pd", "Pd", "Pd", "Pd", "Pd", "Pd", "Pd", "Pd", "Pd", "Pd", "Pd", "Pd", "Pd", "Pd", "Pd", "Pd", "Pd", "Pd", "Pd", "Pd", "Pd", "Pd", "Pd", "Pd", "Pd", "Pd", "Pd", "Pd", "Pd", "Pd", "Pd", "Pd", "Pd", "Pd", "Pd", "Pd", "Pd", "Pd", "Pd", "Pd", "Pd", "Pd", "Pd", "Pd", "Pd", "Pd", "Pd", "Pd", "Pd", "Pd", "Pd", "Pd", "Pd", "Pd", "Pd", "Pd", "Pd", "Pd", "Pd", "In", "Pd", "Pd", "Pd", "Pd", "Pd", "Pd", "Pd", "Pd", "Pd", "Pd", "Pd", "Pd", "Pd", "Pd", "Pd", "Pd", "Pd", "Pd", "Pd", "Pd", "Pd"], "cell": [[7.8162, 0.0, 0.0], [0.0, 8.738777, 0.0], [-1.921483, 1.092347, 19.982565]], "positions": [[0.005208, 1.107538, 15.444168], [1.962665, 2.849149, 16.668892], [0.010158, 4.564089, 17.291049], [0.007114, 1.907244, 18.249986], [1.964141, 3.697657, 19.173519], [5.872678, 1.07402, 20.011347], [1.927715, 1.722958, 0.88005], [3.887772, 3.526845, 1.793388], [3.889334, 0.864485, 2.758651], [1.933087, 2.582381, 3.359446], [1.940391, 8.711446, 4.573371], [1.950536, 2.775689, 14.205201], [3.900149, 4.493094, 13.613801], [-0.005821, 1.832315, 12.630322], [1.949367, 3.613571, 11.700185], [1.948641, 0.987759, 10.890856], [-0.009451, 2.74271, 9.995187], [1.947614, 4.502772, 9.098866], [1.947405, 1.87327, 8.290922], [3.901133, 3.670471, 7.368609], [-0.008676, 1.000043, 6.369541], [1.945354, 2.719181, 5.813279], [1.956165, 5.486024, 15.442175], [3.896178, 7.223824, 16.673383], [1.962023, 8.956254, 17.297453], [1.96337, 6.264384, 18.249108], [3.918529, 8.074585, 19.16204], [0.00967, 5.443221, 20.013035], [3.887002, 6.092529, 0.869903], [5.842549, 7.896358, 1.792085], [5.842869, 5.234207, 2.757148], [3.887988, 6.952388, 3.355165], [3.893071, 4.342834, 4.572501], [3.883336, 7.158141, 14.194297], [5.859497, 8.857348, 13.617105], [1.95014, 6.190928, 12.627972], [3.904328, 7.990194, 11.707217], [3.904754, 5.353511, 10.894644], [1.948162, 7.112855, 10.004603], [3.902276, 8.873468, 9.098178], [3.901138, 6.243909, 8.292313], [5.853959, 8.037485, 7.370034], [1.945116, 5.370745, 6.374642], [3.898447, 7.085634, 5.811116], [3.907516, 1.108129, 15.444332], [5.871419, 2.833498, 16.674573], [3.913943, 4.563629, 17.290597], [3.919263, 1.907339, 18.249829], [5.872205, 3.703324, 19.168451], [1.964732, 1.077216, 20.018768], [5.8454, 1.722886, 0.879759], [-0.020358, 3.530901, 1.795024], [-0.019303, 0.86333, 2.759545], [5.843063, 2.582403, 3.358963], [5.848067, 8.709083, 4.574191], [5.858896, 2.762641, 14.198803], [0.002481, 4.492746, 13.612844], [3.90621, 1.832539, 12.630525], [5.8572, 3.618212, 11.70549], [5.85701, 0.986448, 10.896481], [3.905781, 2.742781, 9.995361], [5.855485, 4.505416, 9.096324], [5.8551, 1.871591, 8.289292], [-0.009036, 3.670273, 7.368933], [3.898501, 1.000181, 6.369053], [5.853671, 2.718322, 5.812], [5.8648, 5.453396, 15.439203], [0.029444, 7.224271, 16.674309], [5.869954, 8.927071, 17.283068], [5.871235, 6.273896, 18.237019], [0.009897, 8.074688, 19.162585], [3.919767, 5.443116, 20.013146], [-0.021683, 6.094652, 0.87182], [1.933016, 7.896402, 1.791835], [1.935424, 5.234314, 2.755354], [-0.019648, 6.950908, 3.357612], [-0.01276, 4.344398, 4.57555], [0.018036, 7.157594, 14.195035], [1.95136, 8.886608, 13.605191], [5.858124, 6.197816, 12.641978], [-0.006058, 7.989906, 11.707508], [-0.007153, 5.353296, 10.894795], [5.856323, 7.114046, 10.003128], [-0.007077, 8.873395, 9.098139], [-0.00664, 6.243825, 8.292543], [1.946422, 8.038747, 7.37236], [5.852791, 5.371407, 6.369002], [-0.007578, 7.086682, 5.812425]]}}, {"cell": "Σ5(210) tilt boundary with one In", "site": "in place of one Pd, 0.1 Å from site 2, 10 neighbours at 2.50–2.94 Å and the next at 3.78", "energy_from_the_grain_eV": -0.128, "k_mesh": [4, 4, 2], "energy_eV": -613364.4104439552, "stress_GPa": [[1.8823, -0.0055, 0.0559], [-0.0055, 1.7071, -0.0419], [0.0559, -0.0419, -0.9149]], "total_site_moment_bohr_magnetons": 0.0, "start_made_by": "relaxation in the learned potential PET-OMat", "start_angstrom": {"symbols": ["Pd", "Pd", "Pd", "Pd", "Pd", "Pd", "Pd", "Pd", "Pd", "Pd", "Pd", "Pd", "Pd", "Pd", "Pd", "Pd", "Pd", "Pd", "Pd", "Pd", "Pd", "Pd", "Pd", "Pd", "Pd", "Pd", "Pd", "Pd", "Pd", "Pd", "Pd", "Pd", "Pd", "Pd", "Pd", "Pd", "Pd", "Pd", "Pd", "Pd", "Pd", "Pd", "Pd", "Pd", "Pd", "Pd", "Pd", "Pd", "Pd", "Pd", "Pd", "Pd", "Pd", "Pd", "Pd", "Pd", "Pd", "Pd", "Pd", "Pd", "Pd", "Pd", "Pd", "Pd", "Pd", "Pd", "Pd", "In", "Pd", "Pd", "Pd", "Pd", "Pd", "Pd", "Pd", "Pd", "Pd", "Pd", "Pd", "Pd", "Pd", "Pd", "Pd", "Pd", "Pd", "Pd", "Pd", "Pd"], "cell": [[7.8162, 0.0, 0.0], [0.0, 8.738777, 0.0], [-1.921483, 1.092347, 19.982565]], "positions": [[0.002423, 1.142814, 15.454001], [1.971433, 2.93564, 16.66595], [0.006904, 4.641547, 17.284511], [0.008233, 1.996582, 18.244105], [1.957614, 3.800067, 19.167365], [5.873492, 1.164414, 20.015588], [1.932429, 1.808236, 0.878097], [3.881836, 3.610876, 1.800872], [3.889602, 0.943923, 2.760814], [1.934159, 2.65862, 3.362253], [1.939864, 8.72046, 4.579647], [1.96112, 2.698562, 14.211879], [3.90636, 4.415682, 13.613307], [-0.002855, 1.748538, 12.645655], [1.948872, 3.543278, 11.719148], [1.951605, 0.920072, 10.898322], [-0.004954, 2.668825, 10.008022], [1.945921, 4.42333, 9.111318], [1.948473, 1.798667, 8.293033], [3.900144, 3.59494, 7.37491], [-0.010112, 0.935279, 6.389386], [1.944697, 2.653189, 5.812824], [1.958856, 5.480969, 15.42813], [3.915138, 7.296857, 16.638176], [1.985806, 9.043437, 17.303507], [1.970372, 6.361332, 18.232172], [3.918294, 8.160276, 19.149245], [0.010283, 5.53137, 20.013305], [3.887097, 6.174722, 0.865951], [5.841873, 7.977341, 1.782489], [5.842651, 5.311617, 2.759424], [3.89126, 7.02889, 3.350288], [3.892866, 4.353823, 4.585602], [3.906294, 7.071478, 14.191045], [5.859831, 8.787111, 13.624494], [1.966369, 6.118602, 12.614146], [3.904334, 7.920806, 11.70543], [3.903654, 5.282847, 10.883198], [1.950484, 7.044244, 9.990063], [3.902097, 8.796142, 9.101302], [3.90121, 6.167461, 8.28519], [5.852391, 7.967977, 7.361008], [1.943994, 5.303546, 6.399599], [3.898624, 7.019011, 5.80262], [3.910932, 1.12758, 15.45109], [5.860727, 2.934462, 16.665504], [3.915467, 4.659872, 17.290999], [3.916964, 2.028442, 18.268071], [5.878469, 3.80037, 19.166718], [1.96437, 1.164432, 20.015779], [5.841248, 1.813628, 0.882339], [-0.014923, 3.610531, 1.801086], [-0.020592, 0.943887, 2.761683], [5.841857, 2.662029, 3.360947], [5.846819, 8.72083, 4.576027], [5.851058, 2.6994, 14.211478], [-0.001561, 4.401218, 13.619351], [3.905317, 1.75056, 12.639686], [5.859932, 3.543144, 11.718844], [5.855733, 0.920256, 10.898232], [3.902871, 2.668636, 10.00672], [5.85827, 4.423611, 9.111331], [5.854105, 1.798847, 8.293189], [-0.008429, 3.594607, 7.374739], [3.898654, 0.93513, 6.390973], [5.852431, 2.652768, 5.812063], [5.86142, 5.480857, 15.428632], [0.009133, 7.315786, 16.625722], [5.845337, 9.041911, 17.302689], [5.86275, 6.361885, 18.231606], [0.009555, 8.165892, 19.163911], [3.918859, 5.524434, 20.028304], [-0.021805, 6.174617, 0.866799], [1.933123, 7.982371, 1.798326], [1.934458, 5.315806, 2.762277], [-0.023497, 7.028528, 3.352103], [-0.014545, 4.353553, 4.585613], [-0.003735, 7.037932, 14.131542], [1.952348, 8.786196, 13.623405], [5.843395, 6.118338, 12.613359], [-0.004212, 7.933694, 11.677179], [-0.004408, 5.289608, 10.899321], [5.855365, 7.044441, 9.989753], [-0.006346, 8.799941, 9.08928], [-0.0067, 6.168223, 8.289311], [1.947378, 7.968122, 7.361572], [5.853002, 5.303318, 6.399569], [-0.009285, 7.019745, 5.804952]]}, "relaxed_by_dft_angstrom": {"symbols": ["Pd", "Pd", "Pd", "Pd", "Pd", "Pd", "Pd", "Pd", "Pd", "Pd", "Pd", "Pd", "Pd", "Pd", "Pd", "Pd", "Pd", "Pd", "Pd", "Pd", "Pd", "Pd", "Pd", "Pd", "Pd", "Pd", "Pd", "Pd", "Pd", "Pd", "Pd", "Pd", "Pd", "Pd", "Pd", "Pd", "Pd", "Pd", "Pd", "Pd", "Pd", "Pd", "Pd", "Pd", "Pd", "Pd", "Pd", "Pd", "Pd", "Pd", "Pd", "Pd", "Pd", "Pd", "Pd", "Pd", "Pd", "Pd", "Pd", "Pd", "Pd", "Pd", "Pd", "Pd", "Pd", "Pd", "Pd", "In", "Pd", "Pd", "Pd", "Pd", "Pd", "Pd", "Pd", "Pd", "Pd", "Pd", "Pd", "Pd", "Pd", "Pd", "Pd", "Pd", "Pd", "Pd", "Pd", "Pd"], "cell": [[7.8162, 0.0, 0.0], [0.0, 8.738777, 0.0], [-1.921483, 1.092347, 19.982565]], "positions": [[0.00252, 1.132041, 15.457027], [1.972947, 2.930378, 16.66853], [0.007293, 4.642394, 17.278478], [0.008437, 2.001006, 18.242229], [1.955449, 3.805247, 19.16381], [5.87225, 1.167882, 20.012521], [1.931977, 1.809963, 0.875273], [3.879537, 3.612677, 1.799589], [3.887968, 0.942915, 2.76776], [1.933845, 2.657619, 3.359802], [1.940262, 8.715554, 4.579272], [1.964287, 2.697247, 14.209483], [3.906143, 4.418128, 13.615042], [-0.003145, 1.740705, 12.650193], [1.944732, 3.535957, 11.714885], [1.950675, 0.912573, 10.89911], [-0.005562, 2.668502, 10.007752], [1.945644, 4.4324, 9.108751], [1.948353, 1.805711, 8.294089], [3.900624, 3.600686, 7.375008], [-0.009883, 0.936177, 6.377148], [1.945765, 2.652582, 5.815232], [1.959733, 5.480037, 15.434635], [3.91594, 7.290733, 16.635574], [1.983178, 9.038238, 17.302085], [1.970857, 6.364213, 18.232615], [3.917703, 8.159381, 19.145262], [0.010027, 5.533609, 20.009233], [3.883688, 6.178382, 0.863111], [5.841828, 7.980113, 1.778387], [5.842757, 5.310778, 2.765461], [3.89189, 7.028137, 3.34757], [3.893931, 4.352614, 4.584696], [3.905633, 7.070019, 14.185949], [5.856543, 8.786843, 13.627248], [1.961492, 6.112944, 12.618879], [3.903499, 7.912022, 11.699583], [3.902916, 5.274027, 10.887145], [1.949444, 7.044587, 9.991749], [3.902123, 8.804967, 9.096093], [3.901164, 6.174868, 8.289774], [5.853081, 7.972553, 7.361443], [1.944688, 5.304047, 6.389887], [3.900107, 7.018544, 5.806202], [3.910179, 1.113583, 15.449433], [5.859897, 2.930559, 16.668349], [3.915377, 4.65768, 17.300282], [3.917082, 2.027165, 18.270064], [5.879972, 3.805765, 19.163501], [1.964282, 1.167808, 20.012892], [5.840493, 1.816951, 0.881409], [-0.012738, 3.612602, 1.799573], [-0.018769, 0.942827, 2.768479], [5.841863, 2.65783, 3.35719], [5.84771, 8.720694, 4.573384], [5.846966, 2.696725, 14.209449], [-0.002506, 4.401066, 13.63106], [3.904563, 1.748887, 12.633658], [5.862554, 3.536257, 11.71492], [5.85567, 0.912622, 10.899541], [3.90254, 2.669554, 10.004666], [5.858123, 4.432566, 9.109015], [5.854728, 1.805859, 8.293997], [-0.007586, 3.600341, 7.376087], [3.900199, 0.936301, 6.377742], [5.854472, 2.655177, 5.814102], [5.860753, 5.480076, 15.434735], [0.009072, 7.312937, 16.63587], [5.847746, 9.037909, 17.301105], [5.862534, 6.364609, 18.231822], [0.009401, 8.168683, 19.158708], [3.918439, 5.525715, 20.035573], [-0.01943, 6.178305, 0.863467], [1.932908, 7.984382, 1.795188], [1.934589, 5.315974, 2.769627], [-0.024166, 7.027888, 3.34923], [-0.013753, 4.352156, 4.584349], [-0.002839, 7.049657, 14.150416], [1.954944, 8.786477, 13.627241], [5.847929, 6.113418, 12.618266], [-0.004684, 7.927398, 11.678297], [-0.004663, 5.283797, 10.902914], [5.855551, 7.044527, 9.99163], [-0.006433, 8.807521, 9.086113], [-0.006376, 6.175979, 8.292062], [1.947845, 7.972896, 7.361952], [5.853779, 5.304695, 6.390506], [-0.00821, 7.01902, 5.808035]]}}, {"cell": "Σ5(210) tilt boundary with one In", "site": "in place of one Pd, 0.1 Å from site 5, 11 neighbours at 2.69–2.94 Å and the next at 3.58", "energy_from_the_grain_eV": -0.12, "k_mesh": [4, 4, 2], "energy_eV": -613364.4035576602, "stress_GPa": [[1.8775, -0.0066, 0.0573], [-0.0066, 1.7278, -0.0133], [0.0573, -0.0133, -0.8356]], "total_site_moment_bohr_magnetons": 0.0, "start_made_by": "relaxation in the learned potential PET-OMat", "start_angstrom": {"symbols": ["Pd", "Pd", "Pd", "Pd", "Pd", "Pd", "Pd", "Pd", "Pd", "Pd", "Pd", "Pd", "Pd", "Pd", "Pd", "Pd", "Pd", "Pd", "Pd", "Pd", "Pd", "Pd", "Pd", "Pd", "Pd", "Pd", "Pd", "Pd", "Pd", "Pd", "Pd", "Pd", "Pd", "Pd", "Pd", "Pd", "Pd", "Pd", "Pd", "Pd", "Pd", "Pd", "Pd", "Pd", "Pd", "Pd", "Pd", "Pd", "Pd", "Pd", "Pd", "Pd", "Pd", "Pd", "Pd", "Pd", "Pd", "Pd", "Pd", "Pd", "Pd", "Pd", "Pd", "Pd", "Pd", "Pd", "Pd", "Pd", "In", "Pd", "Pd", "Pd", "Pd", "Pd", "Pd", "Pd", "Pd", "Pd", "Pd", "Pd", "Pd", "Pd", "Pd", "Pd", "Pd", "Pd", "Pd", "Pd"], "cell": [[7.8162, 0.0, 0.0], [0.0, 8.738777, 0.0], [-1.921483, 1.092347, 19.982565]], "positions": [[0.036089, 1.102663, 15.434221], [1.961522, 2.828809, 16.666371], [0.01346, 4.548124, 17.29078], [0.01181, 1.890578, 18.245191], [1.963901, 3.685325, 19.173192], [5.872325, 1.040893, 20.002024], [1.930154, 1.695389, 0.877515], [3.887522, 3.498726, 1.799605], [3.888477, 0.833931, 2.739332], [1.936425, 2.554193, 3.364454], [1.94236, 8.705464, 4.575997], [1.951827, 2.810652, 14.200139], [3.919628, 4.517078, 13.606222], [-0.002638, 1.852876, 12.639931], [1.95053, 3.646, 11.714387], [1.949718, 1.02025, 10.89388], [-0.005995, 2.769451, 10.004293], [1.948329, 4.519015, 9.109003], [1.947368, 1.889407, 8.292333], [3.899626, 3.68558, 7.373284], [-0.009872, 1.019473, 6.376521], [1.943992, 2.736179, 5.811597], [1.956752, 5.438919, 15.427502], [3.867119, 7.171642, 16.653175], [1.961785, 8.918481, 17.292581], [1.961822, 6.239999, 18.273566], [3.911872, 8.043015, 19.162027], [0.003414, 5.417504, 20.024208], [3.886286, 6.063208, 0.890528], [5.844319, 7.865433, 1.790703], [5.844167, 5.206804, 2.758061], [3.887562, 6.928755, 3.366088], [3.893183, 4.339616, 4.580577], [3.901816, 7.167205, 14.190625], [5.860916, 8.886487, 13.610821], [1.951158, 6.216298, 12.635312], [3.905482, 8.019312, 11.705737], [3.904217, 5.388122, 10.897777], [1.948915, 7.1391, 10.001349], [3.902354, 8.890725, 9.102249], [3.900887, 6.257661, 8.294905], [5.854615, 8.056238, 7.369664], [1.94428, 5.389091, 6.385837], [3.898188, 7.103524, 5.814021], [3.878235, 1.103502, 15.433357], [5.870308, 2.862026, 16.667167], [3.909607, 4.547329, 17.291388], [3.913246, 1.890766, 18.245163], [5.87209, 3.677663, 19.1707], [1.964932, 1.047918, 20.010163], [5.843122, 1.69546, 0.877851], [-0.020983, 3.497777, 1.80288], [-0.019606, 0.838149, 2.755734], [5.838999, 2.554031, 3.365086], [5.844525, 8.704363, 4.575437], [5.859838, 2.792198, 14.207701], [-0.014645, 4.516706, 13.60663], [3.905007, 1.852686, 12.640109], [5.858568, 3.646245, 11.716368], [5.857954, 1.01986, 10.895961], [3.904336, 2.769211, 10.004406], [5.856344, 4.519712, 9.107993], [5.855849, 1.88934, 8.292145], [-0.007847, 3.684816, 7.373759], [3.898561, 1.020247, 6.380719], [5.852132, 2.736551, 5.811988], [5.86489, 5.516854, 15.443729], [0.0549, 7.17401, 16.653649], [5.868015, 8.905516, 17.178059], [5.870449, 6.244522, 18.234716], [0.015952, 8.04326, 19.162129], [3.925805, 5.41768, 20.024142], [-0.021368, 6.065671, 0.876253], [1.929961, 7.86593, 1.790659], [1.932749, 5.207044, 2.757766], [-0.020405, 6.927889, 3.363887], [-0.014443, 4.336218, 4.581028], [0.001483, 7.166455, 14.191265], [1.951707, 8.887853, 13.592611], [5.859424, 6.226884, 12.632251], [-0.004536, 8.019169, 11.70601], [-0.004402, 5.387777, 10.897848], [5.857738, 7.139467, 9.998969], [-0.00619, 8.891014, 9.101836], [-0.005812, 6.257581, 8.293909], [1.94514, 8.056382, 7.370336], [5.852828, 5.38899, 6.386762], [-0.009856, 7.102922, 5.811407]]}, "relaxed_by_dft_angstrom": {"symbols": ["Pd", "Pd", "Pd", "Pd", "Pd", "Pd", "Pd", "Pd", "Pd", "Pd", "Pd", "Pd", "Pd", "Pd", "Pd", "Pd", "Pd", "Pd", "Pd", "Pd", "Pd", "Pd", "Pd", "Pd", "Pd", "Pd", "Pd", "Pd", "Pd", "Pd", "Pd", "Pd", "Pd", "Pd", "Pd", "Pd", "Pd", "Pd", "Pd", "Pd", "Pd", "Pd", "Pd", "Pd", "Pd", "Pd", "Pd", "Pd", "Pd", "Pd", "Pd", "Pd", "Pd", "Pd", "Pd", "Pd", "Pd", "Pd", "Pd", "Pd", "Pd", "Pd", "Pd", "Pd", "Pd", "Pd", "Pd", "Pd", "In", "Pd", "Pd", "Pd", "Pd", "Pd", "Pd", "Pd", "Pd", "Pd", "Pd", "Pd", "Pd", "Pd", "Pd", "Pd", "Pd", "Pd", "Pd", "Pd"], "cell": [[7.8162, 0.0, 0.0], [0.0, 8.738777, 0.0], [-1.921483, 1.092347, 19.982565]], "positions": [[0.029968, 1.102193, 15.432559], [1.962046, 2.82218, 16.665099], [0.016361, 4.551022, 17.294322], [0.009327, 1.888134, 18.237887], [1.963772, 3.69207, 19.167952], [5.872282, 1.039743, 19.999736], [1.927748, 1.693885, 0.868082], [3.887331, 3.495513, 1.79786], [3.88899, 0.829461, 2.739456], [1.934783, 2.544711, 3.358725], [1.943887, 8.704295, 4.574865], [1.951604, 2.810762, 14.192234], [3.920941, 4.512494, 13.616956], [-0.000562, 1.844301, 12.637558], [1.949434, 3.640003, 11.708131], [1.949297, 1.011485, 10.896236], [-0.006522, 2.769527, 10.004381], [1.94793, 4.529281, 9.105314], [1.947234, 1.900051, 8.294485], [3.900697, 3.693151, 7.374566], [-0.008544, 1.02487, 6.366033], [1.945024, 2.740925, 5.812098], [1.956709, 5.429864, 15.434189], [3.880727, 7.179721, 16.655549], [1.961344, 8.915583, 17.297289], [1.96263, 6.25319, 18.273312], [3.911597, 8.048294, 19.162401], [0.002513, 5.422156, 20.025694], [3.886225, 6.065517, 0.893741], [5.845179, 7.864736, 1.79418], [5.843242, 5.201306, 2.767936], [3.887899, 6.921491, 3.368623], [3.894532, 4.331503, 4.57986], [3.90093, 7.161713, 14.190956], [5.860052, 8.879724, 13.607497], [1.950518, 6.208092, 12.637244], [3.90136, 8.010012, 11.704006], [3.904294, 5.37905, 10.902266], [1.948219, 7.13747, 10.002243], [3.901692, 8.900374, 9.099625], [3.902107, 6.266315, 8.299341], [5.854934, 8.065133, 7.373673], [1.945178, 5.393314, 6.37361], [3.899777, 7.110837, 5.820108], [3.883261, 1.101936, 15.432236], [5.870582, 2.867534, 16.658758], [3.906904, 4.550877, 17.294131], [3.916059, 1.888114, 18.237416], [5.871757, 3.682134, 19.163098], [1.964291, 1.05205, 20.009262], [5.844811, 1.693709, 0.868066], [-0.020665, 3.499038, 1.801242], [-0.01947, 0.83057, 2.758185], [5.840701, 2.545379, 3.358532], [5.844659, 8.705042, 4.575234], [5.859224, 2.7831, 14.195679], [-0.01704, 4.512439, 13.617491], [3.901958, 1.844117, 12.637295], [5.858037, 3.637479, 11.713524], [5.857249, 1.010521, 10.897716], [3.903757, 2.769553, 10.004333], [5.856006, 4.529651, 9.106501], [5.855994, 1.900012, 8.294324], [-0.007979, 3.693143, 7.375151], [3.898739, 1.02575, 6.37021], [5.854201, 2.739873, 5.811845], [5.864537, 5.508472, 15.447108], [0.043091, 7.179847, 16.655846], [5.869018, 8.917209, 17.184296], [5.8706, 6.25529, 18.240969], [0.015625, 8.048304, 19.162733], [3.925872, 5.422052, 20.025668], [-0.021879, 6.068106, 0.879078], [1.929638, 7.86497, 1.794158], [1.934482, 5.201023, 2.768461], [-0.020265, 6.918792, 3.366366], [-0.013957, 4.3323, 4.580595], [0.001401, 7.161833, 14.191302], [1.951766, 8.882157, 13.607257], [5.858816, 6.219347, 12.6353], [-0.002245, 8.010351, 11.704188], [-0.005905, 5.379371, 10.902082], [5.85688, 7.140658, 10.002319], [-0.005933, 8.900655, 9.099437], [-0.007148, 6.266458, 8.298086], [1.945697, 8.064261, 7.373965], [5.85318, 5.393077, 6.374502], [-0.008728, 7.110839, 5.817688]]}}, {"cell": "clean Σ9(221) tilt boundary", "k_mesh": [4, 4, 2], "energy_eV": -670623.1949823946, "stress_GPa": [[1.4037, -0.0, 0.0], [-0.0, 0.1951, 0.0384], [0.0, 0.0384, -0.5038]], "total_site_moment_bohr_magnetons": 0.0, "start_made_by": "relaxation in the learned potential PET-OMat", "start_angstrom": {"symbols": ["Pd", "Pd", "Pd", "Pd", "Pd", "Pd", "Pd", "Pd", "Pd", "Pd", "Pd", "Pd", "Pd", "Pd", "Pd", "Pd", "Pd", "Pd", "Pd", "Pd", "Pd", "Pd", "Pd", "Pd", "Pd", "Pd", "Pd", "Pd", "Pd", "Pd", "Pd", "Pd", "Pd", "Pd", "Pd", "Pd", "Pd", "Pd", "Pd", "Pd", "Pd", "Pd", "Pd", "Pd", "Pd", "Pd", "Pd", "Pd", "Pd", "Pd", "Pd", "Pd", "Pd", "Pd", "Pd", "Pd", "Pd", "Pd", "Pd", "Pd", "Pd", "Pd", "Pd", "Pd", "Pd", "Pd", "Pd", "Pd", "Pd", "Pd", "Pd", "Pd", "Pd", "Pd", "Pd", "Pd", "Pd", "Pd", "Pd", "Pd", "Pd", "Pd", "Pd", "Pd", "Pd", "Pd", "Pd", "Pd", "Pd", "Pd", "Pd", "Pd", "Pd", "Pd", "Pd", "Pd"], "cell": [[8.290332, -0.0, -0.0], [0.0, 8.290332, -0.0], [-0.0, -0.829033, 21.45435]], "positions": [[0.69527, 4.89909, 16.166344], [2.076992, 0.810396, 17.327598], [0.69527, 3.049759, 17.936848], [2.076992, 5.432188, 18.452861], [0.69527, -0.615009, 19.150473], [2.076992, 1.679706, 19.903802], [0.69527, 4.024888, 20.475578], [2.076992, 6.334565, 21.094363], [0.69527, 1.134048, 0.386601], [2.076992, 3.443725, 1.005386], [0.69527, 5.788907, 1.577162], [2.076992, 8.083622, 2.330491], [0.69527, 2.036425, 3.028103], [2.076992, 4.418855, 3.544117], [0.69527, 6.658217, 4.153366], [2.076992, 2.569524, 5.31462], [2.076992, 7.167087, 15.620691], [0.69527, 1.235042, 15.027738], [2.076992, 3.478372, 14.340976], [0.69527, 5.801239, 13.632337], [2.076992, -0.168265, 13.031997], [0.69527, 2.124905, 12.386437], [2.076992, 4.421318, 11.703993], [0.69527, 6.730437, 11.05559], [2.076992, 0.738176, 10.425375], [0.69527, 3.047296, 9.776971], [2.076992, 5.343708, 9.094527], [0.69527, 7.636878, 8.448967], [2.076992, 1.667375, 7.848627], [0.69527, 3.990242, 7.139988], [2.076992, 6.233572, 6.453226], [0.69527, 0.301526, 5.860273], [3.458714, 4.89909, 16.166344], [4.840436, 0.810396, 17.327598], [3.458714, 3.049759, 17.936848], [4.840436, 5.432188, 18.452861], [3.458714, -0.615009, 19.150473], [4.840436, 1.679706, 19.903802], [3.458714, 4.024888, 20.475578], [4.840436, 6.334565, 21.094363], [3.458714, 1.134048, 0.386601], [4.840436, 3.443725, 1.005386], [3.458714, 5.788907, 1.577162], [4.840436, 8.083622, 2.330491], [3.458714, 2.036425, 3.028103], [4.840436, 4.418855, 3.544117], [3.458714, 6.658217, 4.153366], [4.840436, 2.569524, 5.31462], [4.840436, 7.167087, 15.620691], [3.458714, 1.235042, 15.027738], [4.840436, 3.478372, 14.340976], [3.458714, 5.801239, 13.632337], [4.840436, -0.168265, 13.031997], [3.458714, 2.124905, 12.386437], [4.840436, 4.421318, 11.703993], [3.458714, 6.730437, 11.05559], [4.840436, 0.738176, 10.425375], [3.458714, 3.047296, 9.776971], [4.840436, 5.343708, 9.094527], [3.458714, 7.636878, 8.448967], [4.840436, 1.667375, 7.848627], [3.458714, 3.990242, 7.139988], [4.840436, 6.233572, 6.453226], [3.458714, 0.301526, 5.860273], [6.222158, 4.89909, 16.166344], [7.60388, 0.810396, 17.327598], [6.222158, 3.049759, 17.936848], [7.60388, 5.432188, 18.452861], [6.222158, -0.615009, 19.150473], [7.60388, 1.679706, 19.903802], [6.222158, 4.024888, 20.475578], [7.60388, 6.334565, 21.094363], [6.222158, 1.134048, 0.386601], [7.60388, 3.443725, 1.005386], [6.222158, 5.788907, 1.577162], [7.60388, 8.083622, 2.330491], [6.222158, 2.036425, 3.028103], [7.60388, 4.418855, 3.544117], [6.222158, 6.658217, 4.153366], [7.60388, 2.569524, 5.31462], [7.60388, 7.167087, 15.620691], [6.222158, 1.235042, 15.027738], [7.60388, 3.478372, 14.340976], [6.222158, 5.801239, 13.632337], [7.60388, -0.168265, 13.031997], [6.222158, 2.124905, 12.386437], [7.60388, 4.421318, 11.703993], [6.222158, 6.730437, 11.05559], [7.60388, 0.738176, 10.425375], [6.222158, 3.047296, 9.776971], [7.60388, 5.343708, 9.094527], [6.222158, 7.636878, 8.448967], [7.60388, 1.667375, 7.848627], [6.222158, 3.990242, 7.139988], [7.60388, 6.233572, 6.453226], [6.222158, 0.301526, 5.860273]]}, "relaxed_by_dft_angstrom": {"symbols": ["Pd", "Pd", "Pd", "Pd", "Pd", "Pd", "Pd", "Pd", "Pd", "Pd", "Pd", "Pd", "Pd", "Pd", "Pd", "Pd", "Pd", "Pd", "Pd", "Pd", "Pd", "Pd", "Pd", "Pd", "Pd", "Pd", "Pd", "Pd", "Pd", "Pd", "Pd", "Pd", "Pd", "Pd", "Pd", "Pd", "Pd", "Pd", "Pd", "Pd", "Pd", "Pd", "Pd", "Pd", "Pd", "Pd", "Pd", "Pd", "Pd", "Pd", "Pd", "Pd", "Pd", "Pd", "Pd", "Pd", "Pd", "Pd", "Pd", "Pd", "Pd", "Pd", "Pd", "Pd", "Pd", "Pd", "Pd", "Pd", "Pd", "Pd", "Pd", "Pd", "Pd", "Pd", "Pd", "Pd", "Pd", "Pd", "Pd", "Pd", "Pd", "Pd", "Pd", "Pd", "Pd", "Pd", "Pd", "Pd", "Pd", "Pd", "Pd", "Pd", "Pd", "Pd", "Pd", "Pd"], "cell": [[8.290332, 0.0, 0.0], [0.0, 8.290332, 0.0], [0.0, -0.829033, 21.45435]], "positions": [[0.69527, 4.89909, 16.166344], [2.076992, 0.810396, 17.327598], [0.69527, 3.049759, 17.936848], [2.076992, 5.432188, 18.452861], [0.69527, -0.615009, 19.150473], [2.076992, 1.679706, 19.903802], [0.69527, 4.024888, 20.475578], [2.076992, 6.334565, 21.094363], [0.69527, 1.134048, 0.386601], [2.076992, 3.443725, 1.005386], [0.69527, 5.788907, 1.577162], [2.076992, 8.083622, 2.330491], [0.69527, 2.036425, 3.028103], [2.076992, 4.418855, 3.544117], [0.69527, 6.658217, 4.153366], [2.076992, 2.569524, 5.31462], [2.076992, 7.167087, 15.620691], [0.69527, 1.235042, 15.027738], [2.076992, 3.478372, 14.340976], [0.69527, 5.801239, 13.632337], [2.076992, -0.168265, 13.031997], [0.69527, 2.124905, 12.386437], [2.076992, 4.421318, 11.703993], [0.69527, 6.730437, 11.05559], [2.076992, 0.738176, 10.425375], [0.69527, 3.047296, 9.776971], [2.076992, 5.343708, 9.094527], [0.69527, 7.636878, 8.448967], [2.076992, 1.667375, 7.848627], [0.69527, 3.990242, 7.139988], [2.076992, 6.233572, 6.453226], [0.69527, 0.301526, 5.860273], [3.458714, 4.89909, 16.166344], [4.840436, 0.810396, 17.327598], [3.458714, 3.049759, 17.936848], [4.840436, 5.432188, 18.452861], [3.458714, -0.615009, 19.150473], [4.840436, 1.679706, 19.903802], [3.458714, 4.024888, 20.475578], [4.840436, 6.334565, 21.094363], [3.458714, 1.134048, 0.386601], [4.840436, 3.443725, 1.005386], [3.458714, 5.788907, 1.577162], [4.840436, 8.083622, 2.330491], [3.458714, 2.036425, 3.028103], [4.840436, 4.418855, 3.544117], [3.458714, 6.658217, 4.153366], [4.840436, 2.569524, 5.31462], [4.840436, 7.167087, 15.620691], [3.458714, 1.235042, 15.027738], [4.840436, 3.478372, 14.340976], [3.458714, 5.801239, 13.632337], [4.840436, -0.168265, 13.031997], [3.458714, 2.124905, 12.386437], [4.840436, 4.421318, 11.703993], [3.458714, 6.730437, 11.05559], [4.840436, 0.738176, 10.425375], [3.458714, 3.047296, 9.776971], [4.840436, 5.343708, 9.094527], [3.458714, 7.636878, 8.448967], [4.840436, 1.667375, 7.848627], [3.458714, 3.990242, 7.139988], [4.840436, 6.233572, 6.453226], [3.458714, 0.301526, 5.860273], [6.222158, 4.89909, 16.166344], [7.60388, 0.810396, 17.327598], [6.222158, 3.049759, 17.936848], [7.60388, 5.432188, 18.452861], [6.222158, -0.615009, 19.150473], [7.60388, 1.679706, 19.903802], [6.222158, 4.024888, 20.475578], [7.60388, 6.334565, 21.094363], [6.222158, 1.134048, 0.386601], [7.60388, 3.443725, 1.005386], [6.222158, 5.788907, 1.577162], [7.60388, 8.083622, 2.330491], [6.222158, 2.036425, 3.028103], [7.60388, 4.418855, 3.544117], [6.222158, 6.658217, 4.153366], [7.60388, 2.569524, 5.31462], [7.60388, 7.167087, 15.620691], [6.222158, 1.235042, 15.027738], [7.60388, 3.478372, 14.340976], [6.222158, 5.801239, 13.632337], [7.60388, -0.168265, 13.031997], [6.222158, 2.124905, 12.386437], [7.60388, 4.421318, 11.703993], [6.222158, 6.730437, 11.05559], [7.60388, 0.738176, 10.425375], [6.222158, 3.047296, 9.776971], [7.60388, 5.343708, 9.094527], [6.222158, 7.636878, 8.448967], [7.60388, 1.667375, 7.848627], [6.222158, 3.990242, 7.139988], [7.60388, 6.233572, 6.453226], [6.222158, 0.301526, 5.860273]]}}, {"cell": "Σ9(221) tilt boundary with one In", "site": "in place of one Pd, 0.0 Å from site 8, with like sites only 2.76 Å apart, 12 neighbours at 2.73–2.84 Å and the next at 3.86", "energy_from_the_grain_eV": -0.084, "k_mesh": [4, 4, 2], "energy_eV": -669251.4985857836, "stress_GPa": [[0.8717, -0.0, 0.0], [-0.0, -0.183, 0.0042], [0.0, 0.0042, -0.9349]], "total_site_moment_bohr_magnetons": 0.0, "start_made_by": "relaxation in the learned potential PET-OMat", "start_angstrom": {"symbols": ["Pd", "Pd", "Pd", "Pd", "Pd", "Pd", "In", "Pd", "Pd", "Pd", "Pd", "Pd", "Pd", "Pd", "Pd", "Pd", "Pd", "Pd", "Pd", "Pd", "Pd", "Pd", "Pd", "Pd", "Pd", "Pd", "Pd", "Pd", "Pd", "Pd", "Pd", "Pd", "Pd", "Pd", "Pd", "Pd", "Pd", "Pd", "Pd", "Pd", "Pd", "Pd", "Pd", "Pd", "Pd", "Pd", "Pd", "Pd", "Pd", "Pd", "Pd", "Pd", "Pd", "Pd", "Pd", "Pd", "Pd", "Pd", "Pd", "Pd", "Pd", "Pd", "Pd", "Pd", "Pd", "Pd", "Pd", "Pd", "Pd", "Pd", "Pd", "Pd", "Pd", "Pd", "Pd", "Pd", "Pd", "Pd", "Pd", "Pd", "Pd", "Pd", "Pd", "Pd", "Pd", "Pd", "Pd", "Pd", "Pd", "Pd", "Pd", "Pd", "Pd", "Pd", "Pd", "Pd"], "cell": [[8.290332, 0.0, 0.0], [0.0, 8.290332, 0.0], [0.0, -0.829033, 21.45435]], "positions": [[0.696214, 4.904553, 16.144147], [2.087125, 0.793533, 17.332802], [0.696214, 3.040448, 17.891002], [2.084414, 5.465561, 18.421833], [0.696214, -0.609783, 19.158252], [2.082647, 1.667769, 19.907179], [0.696214, 4.03658, 20.432724], [2.085046, 6.353354, 21.103299], [0.696214, 1.138765, 0.402661], [2.082605, 3.451907, 1.021403], [0.696214, 5.804092, 1.594785], [2.078381, 8.090209, 2.348016], [0.696214, 2.041685, 3.038703], [2.078658, 4.428664, 3.557019], [0.696214, 6.665916, 4.178158], [2.075603, 2.577256, 5.324313], [2.080593, 7.161053, 15.618144], [0.696214, 1.231208, 15.036493], [2.07769, 3.471819, 14.334999], [0.696214, 5.802202, 13.622986], [2.077716, -0.167435, 13.034181], [0.696214, 2.12287, 12.387545], [2.078495, 4.420591, 11.704273], [0.696214, 6.733202, 11.057837], [2.077999, 0.740912, 10.428737], [0.696214, 3.049977, 9.780155], [2.078195, 5.347925, 9.101355], [0.696214, 7.642642, 8.457957], [2.078539, 1.673406, 7.854929], [0.696214, 3.998419, 7.146619], [2.078458, 6.242835, 6.467666], [0.696214, 0.311117, 5.873163], [3.464038, 4.882959, 16.152912], [4.84138, 0.814226, 17.331247], [3.455138, 3.049301, 17.937463], [4.84138, 5.429731, 18.446541], [3.473023, -0.612917, 19.163148], [4.84138, 1.692634, 19.914281], [3.461767, 4.036161, 20.475815], [4.84138, 6.343583, 21.109205], [3.467781, 1.152018, 0.408786], [4.84138, 3.463941, 1.021754], [3.462209, 5.801396, 1.592259], [4.84138, 8.09049, 2.351], [3.462601, 2.037051, 3.050744], [4.84138, 4.42572, 3.558024], [3.459176, 6.66275, 4.169659], [4.84138, 2.580846, 5.32984], [4.84138, 7.162802, 15.629488], [3.459116, 1.230692, 15.030133], [4.84138, 3.468252, 14.328515], [3.460531, 5.799714, 13.63219], [4.84138, -0.169891, 13.038105], [3.459272, 2.121454, 12.384759], [4.84138, 4.421547, 11.704473], [3.459552, 6.733067, 11.060805], [4.84138, 0.739086, 10.429469], [3.459958, 3.05009, 9.780007], [4.84138, 5.348626, 9.101649], [3.459797, 7.642511, 8.455684], [4.84138, 1.672021, 7.855722], [3.458997, 3.998025, 7.147458], [4.84138, 6.241555, 6.465027], [3.459995, 0.310583, 5.866797], [6.218722, 4.882959, 16.152912], [7.595635, 0.793533, 17.332802], [6.227622, 3.049301, 17.937463], [7.598346, 5.465561, 18.421833], [6.209737, -0.612917, 19.163148], [7.600113, 1.667769, 19.907179], [6.220993, 4.036161, 20.475815], [7.597714, 6.353354, 21.103299], [6.214979, 1.152018, 0.408786], [7.600155, 3.451907, 1.021403], [6.220551, 5.801396, 1.592259], [7.604379, 8.090209, 2.348016], [6.220159, 2.037051, 3.050744], [7.604102, 4.428664, 3.557019], [6.223584, 6.66275, 4.169659], [7.607157, 2.577256, 5.324313], [7.602167, 7.161053, 15.618144], [6.223644, 1.230692, 15.030133], [7.60507, 3.471819, 14.334999], [6.222229, 5.799714, 13.63219], [7.605044, -0.167435, 13.034181], [6.223488, 2.121454, 12.384759], [7.604264, 4.420591, 11.704273], [6.223208, 6.733067, 11.060805], [7.604761, 0.740912, 10.428737], [6.222801, 3.05009, 9.780007], [7.604565, 5.347925, 9.101355], [6.222963, 7.642511, 8.455684], [7.604221, 1.673406, 7.854929], [6.223763, 3.998025, 7.147458], [7.604302, 6.242835, 6.467666], [6.222765, 0.310583, 5.866797]]}, "relaxed_by_dft_angstrom": {"symbols": ["Pd", "Pd", "Pd", "Pd", "Pd", "Pd", "In", "Pd", "Pd", "Pd", "Pd", "Pd", "Pd", "Pd", "Pd", "Pd", "Pd", "Pd", "Pd", "Pd", "Pd", "Pd", "Pd", "Pd", "Pd", "Pd", "Pd", "Pd", "Pd", "Pd", "Pd", "Pd", "Pd", "Pd", "Pd", "Pd", "Pd", "Pd", "Pd", "Pd", "Pd", "Pd", "Pd", "Pd", "Pd", "Pd", "Pd", "Pd", "Pd", "Pd", "Pd", "Pd", "Pd", "Pd", "Pd", "Pd", "Pd", "Pd", "Pd", "Pd", "Pd", "Pd", "Pd", "Pd", "Pd", "Pd", "Pd", "Pd", "Pd", "Pd", "Pd", "Pd", "Pd", "Pd", "Pd", "Pd", "Pd", "Pd", "Pd", "Pd", "Pd", "Pd", "Pd", "Pd", "Pd", "Pd", "Pd", "Pd", "Pd", "Pd", "Pd", "Pd", "Pd", "Pd", "Pd", "Pd"], "cell": [[8.290332, 0.0, 0.0], [0.0, 8.290332, 0.0], [0.0, -0.829033, 21.45435]], "positions": [[0.696214, 4.910688, 16.147021], [2.084354, 0.779861, 17.338182], [0.696214, 3.033118, 17.89079], [2.085602, 5.449043, 18.427241], [0.696214, -0.61671, 19.167338], [2.082538, 1.671076, 19.909004], [0.696214, 4.032325, 20.434439], [2.082901, 6.344572, 21.108008], [0.696214, 1.14455, 0.395658], [2.082, 3.457924, 1.022202], [0.696214, 5.795794, 1.590397], [2.076581, 8.096509, 2.336165], [0.696214, 2.054164, 3.035875], [2.081894, 4.439396, 3.561792], [0.696214, 6.68361, 4.171262], [2.074528, 2.577593, 5.32342], [2.081085, 7.16061, 15.609462], [0.696214, 1.228991, 15.042669], [2.077241, 3.472024, 14.34033], [0.696214, 5.803448, 13.62029], [2.078225, -0.166301, 13.030355], [0.696214, 2.127306, 12.395946], [2.078189, 4.420076, 11.707851], [0.696214, 6.728521, 11.048634], [2.078021, 0.7457, 10.439777], [0.696214, 3.050607, 9.778784], [2.07821, 5.343872, 9.093693], [0.696214, 7.641715, 8.462286], [2.078173, 1.672809, 7.860887], [0.696214, 3.997563, 7.145005], [2.078585, 6.243747, 6.458762], [0.696214, 0.313795, 5.883329], [3.46135, 4.886547, 16.153982], [4.84138, 0.786556, 17.337149], [3.460605, 3.034823, 17.928364], [4.84138, 5.413128, 18.445797], [3.469723, -0.624217, 19.169483], [4.84138, 1.688643, 19.911017], [3.458985, 4.030255, 20.470901], [4.84138, 6.337361, 21.113396], [3.466864, 1.156856, 0.402696], [4.84138, 3.47183, 1.02202], [3.460705, 5.801671, 1.590265], [4.84138, 8.095955, 2.340272], [3.464391, 2.046342, 3.050736], [4.84138, 4.43988, 3.563827], [3.458549, 6.687246, 4.163287], [4.84138, 2.581945, 5.328513], [4.84138, 7.158042, 15.614944], [3.459706, 1.229992, 15.03982], [4.84138, 3.470673, 14.333629], [3.459928, 5.800688, 13.62624], [4.84138, -0.168009, 13.032537], [3.459378, 2.125763, 12.39409], [4.84138, 4.420988, 11.70732], [3.45922, 6.728123, 11.050415], [4.84138, 0.744139, 10.439634], [3.459809, 3.050852, 9.778759], [4.84138, 5.345186, 9.09357], [3.459709, 7.641472, 8.460588], [4.84138, 1.672348, 7.862481], [3.459295, 3.996995, 7.145507], [4.84138, 6.243182, 6.455209], [3.460285, 0.316158, 5.879747], [6.22141, 4.886547, 16.153982], [7.598405, 0.779861, 17.338182], [6.222155, 3.034823, 17.928364], [7.597158, 5.449043, 18.427241], [6.213037, -0.624217, 19.169483], [7.600222, 1.671076, 19.909004], [6.223775, 4.030255, 20.470901], [7.599858, 6.344572, 21.108008], [6.215896, 1.156856, 0.402696], [7.60076, 3.457924, 1.022202], [6.222055, 5.801671, 1.590265], [7.606179, 8.096509, 2.336165], [6.218369, 2.046342, 3.050736], [7.600866, 4.439396, 3.561792], [6.224211, 6.687246, 4.163287], [7.608232, 2.577593, 5.32342], [7.601675, 7.16061, 15.609462], [6.223054, 1.229992, 15.03982], [7.605519, 3.472024, 14.34033], [6.222832, 5.800688, 13.62624], [7.604535, -0.166301, 13.030355], [6.223382, 2.125763, 12.39409], [7.604571, 4.420076, 11.707851], [6.22354, 6.728123, 11.050415], [7.604739, 0.7457, 10.439777], [6.222951, 3.050852, 9.778759], [7.60455, 5.343872, 9.093693], [6.223051, 7.641472, 8.460588], [7.604587, 1.672809, 7.860887], [6.223465, 3.996995, 7.145507], [7.604175, 6.243747, 6.458762], [6.222475, 0.316158, 5.879747]]}}, {"cell": "Σ9(221) tilt boundary with one In", "site": "in place of one Pd, 0.0 Å from site 5, with like sites only 2.76 Å apart, 11 neighbours at 2.73–2.86 Å and the next at 3.34", "energy_from_the_grain_eV": -0.067, "k_mesh": [4, 4, 2], "energy_eV": -669251.4806772138, "stress_GPa": [[0.8817, -0.0, 0.0], [-0.0, -0.2143, 0.0426], [0.0, 0.0426, -0.9945]], "total_site_moment_bohr_magnetons": 0.0, "start_made_by": "relaxation in the learned potential PET-OMat", "start_angstrom": {"symbols": ["Pd", "Pd", "Pd", "Pd", "Pd", "Pd", "Pd", "Pd", "Pd", "Pd", "Pd", "Pd", "Pd", "Pd", "Pd", "Pd", "Pd", "Pd", "Pd", "Pd", "Pd", "Pd", "Pd", "Pd", "Pd", "Pd", "Pd", "Pd", "Pd", "Pd", "Pd", "Pd", "Pd", "Pd", "Pd", "Pd", "Pd", "Pd", "Pd", "Pd", "Pd", "Pd", "Pd", "Pd", "In", "Pd", "Pd", "Pd", "Pd", "Pd", "Pd", "Pd", "Pd", "Pd", "Pd", "Pd", "Pd", "Pd", "Pd", "Pd", "Pd", "Pd", "Pd", "Pd", "Pd", "Pd", "Pd", "Pd", "Pd", "Pd", "Pd", "Pd", "Pd", "Pd", "Pd", "Pd", "Pd", "Pd", "Pd", "Pd", "Pd", "Pd", "Pd", "Pd", "Pd", "Pd", "Pd", "Pd", "Pd", "Pd", "Pd", "Pd", "Pd", "Pd", "Pd", "Pd"], "cell": [[8.290332, 0.0, 0.0], [0.0, 8.290332, 0.0], [0.0, -0.829033, 21.45435]], "positions": [[0.696823, 4.896506, 16.163723], [2.077775, 0.819684, 17.324859], [0.694509, 3.05147, 17.933864], [2.077481, 5.430024, 18.44519], [0.697997, -0.615672, 19.139434], [2.076198, 1.679016, 19.901462], [0.692395, 4.019185, 20.465883], [2.075641, 6.322533, 21.077378], [0.694189, 1.128422, 0.371696], [2.073983, 3.43658, 1.017718], [0.690011, 5.765857, 1.568633], [2.064481, 8.058028, 2.29184], [0.69469, 2.025598, 3.046084], [2.075554, 4.448828, 3.563495], [0.684974, 6.690165, 4.151782], [2.072123, 2.582311, 5.350993], [2.078442, 7.167577, 15.631793], [0.695937, 1.238481, 15.031072], [2.077866, 3.48067, 14.342747], [0.69644, 5.80851, 13.640448], [2.077945, -0.16281, 13.04294], [0.695992, 2.130224, 12.392874], [2.0777, 4.429676, 11.714746], [0.697154, 6.741848, 11.068967], [2.077731, 0.746503, 10.438829], [0.694995, 3.059443, 9.790957], [2.077423, 5.356863, 9.109588], [0.697588, 7.647249, 8.458299], [2.07654, 1.679562, 7.870967], [0.690117, 4.015116, 7.16722], [2.076917, 6.242936, 6.453535], [0.693842, 0.315676, 5.875048], [3.459658, 4.894022, 16.166448], [4.841541, 0.819684, 17.324859], [3.459658, 3.051712, 17.942452], [4.841835, 5.430024, 18.44519], [3.459658, -0.618808, 19.130725], [4.843118, 1.679016, 19.901462], [3.459658, 4.015483, 20.478131], [4.843675, 6.322533, 21.077378], [3.459658, 1.124999, 0.361152], [4.845334, 3.43658, 1.017718], [3.459658, 5.783154, 1.570377], [4.854836, 8.058028, 2.29184], [3.459658, 1.988707, 3.057886], [4.843762, 4.448828, 3.563495], [3.459658, 6.697096, 4.152099], [4.847193, 2.582311, 5.350993], [4.840874, 7.167577, 15.631793], [3.459658, 1.238134, 15.030642], [4.84145, 3.48067, 14.342747], [3.459658, 5.807148, 13.641732], [4.841371, -0.16281, 13.04294], [3.459658, 2.130548, 12.393344], [4.841617, 4.429676, 11.714746], [3.459658, 6.738631, 11.070592], [4.841585, 0.746503, 10.438829], [3.459658, 3.059281, 9.790028], [4.841893, 5.356863, 9.109588], [3.459658, 7.641938, 8.470041], [4.842776, 1.679562, 7.870967], [3.459658, 4.008338, 7.158502], [4.842399, 6.242936, 6.453535], [3.459658, 0.304582, 5.904735], [6.222493, 4.896506, 16.163723], [7.604824, 0.815246, 17.326347], [6.224808, 3.05147, 17.933864], [7.604824, 5.438888, 18.439802], [6.221319, -0.615672, 19.139434], [7.604824, 1.677899, 19.897544], [6.226921, 4.019185, 20.465883], [7.604824, 6.324951, 21.081091], [6.225127, 1.128422, 0.371696], [7.604824, 3.421478, 1.008229], [6.229305, 5.765857, 1.568633], [7.604824, 8.077486, 2.304105], [6.224626, 2.025598, 3.046084], [7.604824, 4.425128, 3.545832], [6.234342, 6.690165, 4.151782], [7.604824, 2.59262, 5.336505], [7.604824, 7.16739, 15.630274], [6.223379, 1.238481, 15.031072], [7.604824, 3.481096, 14.342519], [6.222876, 5.80851, 13.640448], [7.604824, -0.161912, 13.0415], [6.223324, 2.130224, 12.392874], [7.604824, 4.430593, 11.71635], [6.222162, 6.741848, 11.068967], [7.604824, 0.746674, 10.433852], [6.224321, 3.059443, 9.790957], [7.604824, 5.3647, 9.119324], [6.221728, 7.647249, 8.458299], [7.604824, 1.680093, 7.862748], [6.229199, 4.015116, 7.16722], [7.604824, 6.248074, 6.462016], [6.225475, 0.315676, 5.875048]]}, "relaxed_by_dft_angstrom": {"symbols": ["Pd", "Pd", "Pd", "Pd", "Pd", "Pd", "Pd", "Pd", "Pd", "Pd", "Pd", "Pd", "Pd", "Pd", "Pd", "Pd", "Pd", "Pd", "Pd", "Pd", "Pd", "Pd", "Pd", "Pd", "Pd", "Pd", "Pd", "Pd", "Pd", "Pd", "Pd", "Pd", "Pd", "Pd", "Pd", "Pd", "Pd", "Pd", "Pd", "Pd", "Pd", "Pd", "Pd", "Pd", "In", "Pd", "Pd", "Pd", "Pd", "Pd", "Pd", "Pd", "Pd", "Pd", "Pd", "Pd", "Pd", "Pd", "Pd", "Pd", "Pd", "Pd", "Pd", "Pd", "Pd", "Pd", "Pd", "Pd", "Pd", "Pd", "Pd", "Pd", "Pd", "Pd", "Pd", "Pd", "Pd", "Pd", "Pd", "Pd", "Pd", "Pd", "Pd", "Pd", "Pd", "Pd", "Pd", "Pd", "Pd", "Pd", "Pd", "Pd", "Pd", "Pd", "Pd", "Pd"], "cell": [[8.290332, 0.0, 0.0], [0.0, 8.290332, 0.0], [0.0, -0.829033, 21.45435]], "positions": [[0.69763, 4.903059, 16.164903], [2.078167, 0.796606, 17.333407], [0.695508, 3.038732, 17.92276], [2.077869, 5.415944, 18.448596], [0.697183, -0.62633, 19.147132], [2.076385, 1.678475, 19.904106], [0.692554, 4.013455, 20.462792], [2.075577, 6.321653, 21.085621], [0.694438, 1.131066, 0.368403], [2.075327, 3.44385, 1.024481], [0.690745, 5.771154, 1.569784], [2.066791, 8.074489, 2.295481], [0.696143, 2.039921, 3.041899], [2.077403, 4.460695, 3.575498], [0.684126, 6.711264, 4.144776], [2.076559, 2.567808, 5.339739], [2.079, 7.166917, 15.616782], [0.695991, 1.238724, 15.040949], [2.077588, 3.483088, 14.34705], [0.69615, 5.809902, 13.633756], [2.078126, -0.15959, 13.036919], [0.696052, 2.136148, 12.401222], [2.078127, 4.430101, 11.715984], [0.697156, 6.736884, 11.057908], [2.077599, 0.751928, 10.448331], [0.695165, 3.061276, 9.787984], [2.076822, 5.351267, 9.098303], [0.697786, 7.644986, 8.46484], [2.076856, 1.679288, 7.87549], [0.691505, 4.009165, 7.155337], [2.077031, 6.238601, 6.443753], [0.691789, 0.313134, 5.892024], [3.459658, 4.898986, 16.16727], [4.841149, 0.796606, 17.333407], [3.459658, 3.039578, 17.935132], [4.841447, 5.415944, 18.448596], [3.459658, -0.627815, 19.142991], [4.842931, 1.678475, 19.904106], [3.459658, 4.012136, 20.479918], [4.843739, 6.321653, 21.085621], [3.459658, 1.131839, 0.362383], [4.843989, 3.44385, 1.024481], [3.459658, 5.79368, 1.573893], [4.852525, 8.074489, 2.295481], [3.459658, 2.010733, 3.041958], [4.841913, 4.460695, 3.575498], [3.459658, 6.710909, 4.148698], [4.842757, 2.567808, 5.339739], [4.840316, 7.166917, 15.616782], [3.459658, 1.238804, 15.04066], [4.841728, 3.483088, 14.34705], [3.459658, 5.808756, 13.633954], [4.84119, -0.15959, 13.036919], [3.459658, 2.136525, 12.401863], [4.84119, 4.430101, 11.715984], [3.459658, 6.734132, 11.057995], [4.841718, 0.751928, 10.448331], [3.459658, 3.059799, 9.787231], [4.842494, 5.351267, 9.098303], [3.459658, 7.640048, 8.472613], [4.84246, 1.679288, 7.87549], [3.459658, 4.002189, 7.152722], [4.842285, 6.238601, 6.443753], [3.459658, 0.302722, 5.916206], [6.221686, 4.903059, 16.164903], [7.604824, 0.792571, 17.333613], [6.223808, 3.038732, 17.92276], [7.604824, 5.422932, 18.44053], [6.222133, -0.62633, 19.147132], [7.604824, 1.676819, 19.898949], [6.226762, 4.013455, 20.462792], [7.604824, 6.319852, 21.085047], [6.224878, 1.131066, 0.368403], [7.604824, 3.427306, 1.013784], [6.228571, 5.771154, 1.569784], [7.604824, 8.089622, 2.29632], [6.223174, 2.039921, 3.041899], [7.604824, 4.438512, 3.55518], [6.23519, 6.711264, 4.144776], [7.604824, 2.581796, 5.33211], [7.604824, 7.167212, 15.615629], [6.223325, 1.238724, 15.040949], [7.604824, 3.482779, 14.34887], [6.223166, 5.809902, 13.633756], [7.604824, -0.159179, 13.035535], [6.223264, 2.136148, 12.401222], [7.604824, 4.430555, 11.718109], [6.22216, 6.736884, 11.057908], [7.604824, 0.752902, 10.444402], [6.224151, 3.061276, 9.787984], [7.604824, 5.357994, 9.108304], [6.22153, 7.644986, 8.46484], [7.604824, 1.680576, 7.86842], [6.227811, 4.009165, 7.155337], [7.604824, 6.244902, 6.452748], [6.227527, 0.313134, 5.892024]]}}, {"cell": "Σ9(221) tilt boundary with one In", "site": "in place of one Pd, 0.1 Å from site 3, with like sites only 2.76 Å apart, 11 neighbours at 2.61–3.17 Å and the next at 3.73", "energy_from_the_grain_eV": -0.05, "k_mesh": [4, 4, 2], "energy_eV": -669251.4642060112, "stress_GPa": [[0.8965, -0.0, 0.0], [-0.0, -0.174, -0.0681], [0.0, -0.0681, -0.9879]], "total_site_moment_bohr_magnetons": 0.0, "start_made_by": "relaxation in the learned potential PET-OMat", "start_angstrom": {"symbols": ["Pd", "Pd", "Pd", "Pd", "Pd", "Pd", "Pd", "Pd", "Pd", "Pd", "Pd", "Pd", "Pd", "Pd", "Pd", "Pd", "Pd", "Pd", "Pd", "Pd", "Pd", "Pd", "Pd", "Pd", "Pd", "Pd", "Pd", "Pd", "Pd", "Pd", "Pd", "Pd", "Pd", "Pd", "Pd", "Pd", "Pd", "Pd", "Pd", "Pd", "Pd", "Pd", "Pd", "Pd", "Pd", "Pd", "Pd", "Pd", "Pd", "Pd", "Pd", "Pd", "Pd", "Pd", "Pd", "Pd", "Pd", "Pd", "Pd", "Pd", "Pd", "Pd", "Pd", "Pd", "Pd", "Pd", "Pd", "Pd", "Pd", "Pd", "Pd", "Pd", "Pd", "Pd", "Pd", "Pd", "Pd", "Pd", "Pd", "Pd", "In", "Pd", "Pd", "Pd", "Pd", "Pd", "Pd", "Pd", "Pd", "Pd", "Pd", "Pd", "Pd", "Pd", "Pd", "Pd"], "cell": [[8.290332, 0.0, 0.0], [0.0, 8.290332, 0.0], [0.0, -0.829033, 21.45435]], "positions": [[0.712748, 4.812921, 16.148348], [2.077789, 0.856973, 17.334564], [0.707878, 3.089917, 18.019427], [2.081225, 5.483448, 18.426881], [0.693674, -0.578544, 19.148691], [2.081983, 1.702745, 19.933734], [0.698589, 4.066635, 20.50415], [2.078845, 6.366507, 21.094448], [0.696819, 1.154836, 0.403183], [2.079118, 3.468246, 1.02052], [0.695893, 5.817069, 1.587248], [2.077994, 8.103509, 2.341756], [0.696538, 2.053936, 3.037354], [2.078205, 4.434311, 3.553235], [0.696096, 6.670146, 4.157542], [2.077477, 2.5759, 5.316709], [2.081325, 7.148004, 15.655034], [0.704005, 1.215871, 15.027585], [2.089065, 3.45556, 14.294268], [0.697117, 5.782484, 13.638534], [2.07973, -0.190023, 13.036257], [0.696644, 2.093124, 12.370993], [2.080162, 4.404864, 11.68804], [0.695248, 6.718887, 11.064544], [2.076481, 0.71944, 10.412883], [0.695679, 3.033963, 9.770833], [2.077303, 5.33742, 9.092805], [0.695719, 7.627439, 8.445662], [2.077085, 1.661116, 7.842279], [0.695787, 3.99023, 7.142383], [2.077836, 6.23206, 6.450754], [0.696645, 0.305764, 5.86012], [3.459658, 4.856639, 16.140347], [4.841527, 0.856973, 17.334564], [3.459658, 3.081768, 17.971969], [4.838091, 5.483448, 18.426881], [3.459658, -0.577705, 19.152944], [4.837333, 1.702745, 19.933734], [3.459658, 4.063148, 20.482238], [4.840472, 6.366507, 21.094448], [3.459658, 1.15323, 0.402898], [4.840198, 3.468246, 1.02052], [3.459658, 5.813619, 1.5807], [4.841323, 8.103509, 2.341756], [3.459658, 2.054067, 3.035508], [4.841111, 4.434311, 3.553235], [3.459658, 6.669288, 4.15465], [4.841839, 2.5759, 5.316709], [4.837991, 7.148004, 15.655034], [3.459658, 1.211274, 15.018911], [4.830251, 3.45556, 14.294268], [3.459658, 5.795744, 13.628175], [4.839586, -0.190023, 13.036257], [3.459658, 2.095214, 12.35744], [4.839155, 4.404864, 11.68804], [3.459658, 6.718556, 11.050278], [4.842835, 0.71944, 10.412883], [3.459658, 3.032588, 9.761153], [4.842013, 5.33742, 9.092805], [3.459658, 7.628648, 8.440967], [4.842232, 1.661116, 7.842279], [3.459658, 3.990101, 7.137668], [4.84148, 6.23206, 6.450754], [3.459658, 0.306042, 5.857182], [6.206568, 4.812921, 16.148348], [7.604824, 0.914132, 17.344118], [6.211438, 3.089917, 18.019427], [7.604824, 5.458605, 18.442955], [6.225642, -0.578544, 19.148691], [7.604824, 1.704715, 19.944117], [6.220728, 4.066635, 20.50415], [7.604824, 6.370367, 21.09438], [6.222497, 1.154836, 0.403183], [7.604824, 3.469425, 1.029136], [6.223423, 5.817069, 1.587248], [7.604824, 8.10504, 2.343383], [6.222778, 2.053936, 3.037354], [7.604824, 4.434443, 3.559617], [6.22322, 6.670146, 4.157542], [7.604824, 2.57417, 5.319955], [7.604824, 7.112676, 15.769105], [6.215312, 1.215871, 15.027585], [7.604824, 3.442399, 14.314738], [6.222199, 5.782484, 13.638534], [7.604824, -0.193012, 13.060993], [6.222672, 2.093124, 12.370993], [7.604824, 4.402153, 11.702332], [6.224068, 6.718887, 11.064544], [7.604824, 0.719991, 10.415408], [6.223637, 3.033963, 9.770833], [7.604824, 5.337147, 9.101595], [6.223597, 7.627439, 8.445662], [7.604824, 1.661337, 7.844372], [6.223529, 3.99023, 7.142383], [7.604824, 6.232172, 6.454289], [6.222671, 0.305764, 5.86012]]}, "relaxed_by_dft_angstrom": {"symbols": ["Pd", "Pd", "Pd", "Pd", "Pd", "Pd", "Pd", "Pd", "Pd", "Pd", "Pd", "Pd", "Pd", "Pd", "Pd", "Pd", "Pd", "Pd", "Pd", "Pd", "Pd", "Pd", "Pd", "Pd", "Pd", "Pd", "Pd", "Pd", "Pd", "Pd", "Pd", "Pd", "Pd", "Pd", "Pd", "Pd", "Pd", "Pd", "Pd", "Pd", "Pd", "Pd", "Pd", "Pd", "Pd", "Pd", "Pd", "Pd", "Pd", "Pd", "Pd", "Pd", "Pd", "Pd", "Pd", "Pd", "Pd", "Pd", "Pd", "Pd", "Pd", "Pd", "Pd", "Pd", "Pd", "Pd", "Pd", "Pd", "Pd", "Pd", "Pd", "Pd", "Pd", "Pd", "Pd", "Pd", "Pd", "Pd", "Pd", "Pd", "In", "Pd", "Pd", "Pd", "Pd", "Pd", "Pd", "Pd", "Pd", "Pd", "Pd", "Pd", "Pd", "Pd", "Pd", "Pd"], "cell": [[8.290332, 0.0, 0.0], [0.0, 8.290332, 0.0], [0.0, -0.829033, 21.45435]], "positions": [[0.714691, 4.824024, 16.152411], [2.079842, 0.833282, 17.340545], [0.7042, 3.071991, 18.000324], [2.082926, 5.470586, 18.432635], [0.696131, -0.591049, 19.157763], [2.080456, 1.701957, 19.929574], [0.697628, 4.059472, 20.49455], [2.079143, 6.360698, 21.101378], [0.698135, 1.157328, 0.400116], [2.078666, 3.471473, 1.023151], [0.695681, 5.816242, 1.583545], [2.0783, 8.113155, 2.336084], [0.696353, 2.064492, 3.041933], [2.077408, 4.44479, 3.560627], [0.69632, 6.689959, 4.149818], [2.078035, 2.576979, 5.319486], [2.077818, 7.151967, 15.633921], [0.703439, 1.218418, 15.036817], [2.088975, 3.463409, 14.297631], [0.695646, 5.783406, 13.630552], [2.078969, -0.184286, 13.030844], [0.695828, 2.098575, 12.381249], [2.08076, 4.404984, 11.687062], [0.693641, 6.715541, 11.057407], [2.077297, 0.723587, 10.424006], [0.695526, 3.030994, 9.769938], [2.076661, 5.333773, 9.087464], [0.695701, 7.624499, 8.450696], [2.076931, 1.657633, 7.848087], [0.695416, 3.98855, 7.145076], [2.077085, 6.232579, 6.441733], [0.695997, 0.309657, 5.869685], [3.459658, 4.870606, 16.143687], [4.839474, 0.833282, 17.340545], [3.459658, 3.067874, 17.957237], [4.836391, 5.470586, 18.432635], [3.459658, -0.585814, 19.162419], [4.838861, 1.701957, 19.929574], [3.459658, 4.057428, 20.477708], [4.840173, 6.360698, 21.101378], [3.459658, 1.157804, 0.398085], [4.84065, 3.471473, 1.023151], [3.459658, 5.813264, 1.581217], [4.841016, 8.113155, 2.336084], [3.459658, 2.066689, 3.038288], [4.841908, 4.44479, 3.560627], [3.459658, 6.688074, 4.147617], [4.841281, 2.576979, 5.319486], [4.841498, 7.151967, 15.633921], [3.459658, 1.218934, 15.028192], [4.830341, 3.463409, 14.297631], [3.459658, 5.800477, 13.619731], [4.840348, -0.184286, 13.030844], [3.459658, 2.10246, 12.365477], [4.838556, 4.404984, 11.687062], [3.459658, 6.71567, 11.040921], [4.842019, 0.723587, 10.424006], [3.459658, 3.031662, 9.755527], [4.842655, 5.333773, 9.087464], [3.459658, 7.625747, 8.444213], [4.842385, 1.657633, 7.848087], [3.459658, 3.989499, 7.138172], [4.842231, 6.232579, 6.441733], [3.459658, 0.308918, 5.867457], [6.204626, 4.824024, 16.152411], [7.604824, 0.871204, 17.354987], [6.215116, 3.071991, 18.000324], [7.604824, 5.4484, 18.441632], [6.223185, -0.591049, 19.157763], [7.604824, 1.698317, 19.947157], [6.221688, 4.059472, 20.49455], [7.604824, 6.364941, 21.099426], [6.221181, 1.157328, 0.400116], [7.604824, 3.471479, 1.031924], [6.223635, 5.816242, 1.583545], [7.604824, 8.113553, 2.3367], [6.222963, 2.064492, 3.041933], [7.604824, 4.44672, 3.56424], [6.222996, 6.689959, 4.149818], [7.604824, 2.578921, 5.322], [7.604824, 7.108351, 15.741743], [6.215877, 1.218418, 15.036817], [7.604824, 3.444952, 14.325025], [6.223671, 5.783406, 13.630552], [7.604824, -0.190736, 13.062842], [6.223488, 2.098575, 12.381249], [7.604824, 4.39895, 11.706884], [6.225675, 6.715541, 11.057407], [7.604824, 0.722679, 10.428126], [6.22379, 3.030994, 9.769938], [7.604824, 5.332593, 9.098269], [6.223615, 7.624499, 8.450696], [7.604824, 1.65808, 7.850702], [6.2239, 3.98855, 7.145076], [7.604824, 6.232476, 6.445219], [6.22332, 0.309657, 5.869685]]}}, {"cell": "clean Σ5(100) twist boundary", "k_mesh": [4, 4, 2], "energy_eV": -698565.9906423743, "stress_GPa": [[2.1605, 0.0, -0.0], [0.0, 2.1605, -0.0], [-0.0, -0.0, -0.3227]], "total_site_moment_bohr_magnetons": 0.0, "start_made_by": "relaxation in the learned potential PET-OMat", "start_angstrom": {"symbols": ["Pd", "Pd", "Pd", "Pd", "Pd", "Pd", "Pd", "Pd", "Pd", "Pd", "Pd", "Pd", "Pd", "Pd", "Pd", "Pd", "Pd", "Pd", "Pd", "Pd", "Pd", "Pd", "Pd", "Pd", "Pd", "Pd", "Pd", "Pd", "Pd", "Pd", "Pd", "Pd", "Pd", "Pd", "Pd", "Pd", "Pd", "Pd", "Pd", "Pd", "Pd", "Pd", "Pd", "Pd", "Pd", "Pd", "Pd", "Pd", "Pd", "Pd", "Pd", "Pd", "Pd", "Pd", "Pd", "Pd", "Pd", "Pd", "Pd", "Pd", "Pd", "Pd", "Pd", "Pd", "Pd", "Pd", "Pd", "Pd", "Pd", "Pd", "Pd", "Pd", "Pd", "Pd", "Pd", "Pd", "Pd", "Pd", "Pd", "Pd", "Pd", "Pd", "Pd", "Pd", "Pd", "Pd", "Pd", "Pd", "Pd", "Pd", "Pd", "Pd", "Pd", "Pd", "Pd", "Pd", "Pd", "Pd", "Pd", "Pd"], "cell": [[8.290332, -2.763444, 0.0], [2.763444, 8.290332, 0.0], [0.0, 0.0, 20.149965]], "positions": [[8.56476, 2.975949, 16.29639], [3.108449, 2.921573, 16.29639], [2.983496, 5.668816, 16.29639], [0.290629, 0.087552, 16.29639], [8.57286, 0.150028, 16.052648], [9.954582, 4.295194, 18.255777], [4.441888, 4.322598, 18.193083], [7.218542, 1.517556, 18.193083], [1.636847, 1.545944, 18.193083], [1.650056, 4.267791, 18.193083], [0.291042, 0.158407, 0.010565], [8.57286, 0.150028, 0.010565], [8.564347, 2.905094, 0.010565], [3.037594, 2.921986, 0.010565], [3.054351, 5.668403, 0.010565], [1.636847, 1.545944, 1.978013], [1.650056, 4.267791, 1.978013], [9.954582, 4.295194, 1.915319], [4.441888, 4.322598, 1.978013], [7.218542, 1.517556, 1.978013], [3.108449, 2.921573, 3.874706], [2.983496, 5.668816, 3.874706], [5.817517, 2.850996, 3.874706], [8.57286, 0.150028, 4.118448], [8.56476, 2.975949, 3.874706], [8.25255, 2.039318, 13.949689], [2.171818, 3.233783, 13.949689], [9.954582, 4.295194, 14.193431], [6.683571, -0.170282, 13.949689], [0.602839, 1.024183, 13.949689], [1.945682, 5.154667, 12.052995], [4.146263, 3.435722, 12.052995], [6.331666, 1.813182, 12.052995], [8.57286, 0.150028, 11.990302], [8.050611, 4.013763, 12.052995], [6.626639, -0.1281, 10.085548], [0.560657, 0.967251, 10.085548], [8.294732, 2.09625, 10.085548], [2.22875, 3.191601, 10.085548], [9.954582, 4.295194, 10.085548], [8.57286, 0.150028, 8.180794], [2.523723, 1.250319, 8.118101], [1.945682, 5.154667, 8.118101], [4.146263, 3.435722, 8.118101], [6.331666, 1.813182, 8.118101], [2.171818, 3.233783, 6.221407], [9.954582, 4.295194, 5.977665], [6.683571, -0.170282, 6.221407], [0.602839, 1.024183, 6.221407], [8.25255, 2.039318, 6.221407], [3.037872, 0.212505, 16.29639], [8.635337, 5.685017, 16.29639], [5.74694, 0.141928, 16.29639], [5.817517, 2.850996, 16.29639], [5.809416, 5.676916, 16.052648], [4.427694, 1.53175, 18.255777], [7.205332, -1.20429, 18.193083], [4.455098, 7.044445, 18.193083], [7.163735, 4.309388, 18.193083], [4.4135, -1.259097, 18.193083], [5.81793, 2.921851, 0.010565], [5.809416, 5.676916, 0.010565], [3.037459, 0.14165, 0.010565], [8.564482, 5.68543, 0.010565], [5.817795, 0.141515, 0.010565], [7.163735, 4.309388, 1.978013], [4.4135, -1.259097, 1.978013], [4.427694, 1.53175, 1.915319], [7.205332, -1.20429, 1.978013], [4.455098, 7.044445, 1.978013], [8.635337, 5.685017, 3.874706], [5.74694, 0.141928, 3.874706], [0.290629, 0.087552, 3.874706], [5.809416, 5.676916, 4.118448], [3.037872, 0.212505, 3.874706], [2.725662, -0.724126, 13.949689], [7.698706, 5.997227, 13.949689], [4.427694, 1.53175, 14.193431], [3.920127, 5.356606, 13.949689], [6.129727, 3.787627, 13.949689], [4.709126, -0.372221, 12.052995], [6.909707, -2.091166, 12.052995], [3.568222, 7.34007, 12.052995], [5.809416, 5.676916, 11.990302], [2.523723, 1.250319, 12.052995], [3.863195, 5.398788, 10.085548], [6.087545, 3.730695, 10.085548], [2.767844, -0.667194, 10.085548], [7.755638, 5.955045, 10.085548], [4.427694, 1.53175, 10.085548], [5.809416, 5.676916, 8.180794], [8.050611, 4.013763, 8.118101], [4.709126, -0.372221, 8.118101], [6.909707, -2.091166, 8.118101], [3.568222, 7.34007, 8.118101], [7.698706, 5.997227, 6.221407], [4.427694, 1.53175, 5.977665], [3.920127, 5.356606, 6.221407], [6.129727, 3.787627, 6.221407], [2.725662, -0.724126, 6.221407]]}, "relaxed_by_dft_angstrom": {"symbols": ["Pd", "Pd", "Pd", "Pd", "Pd", "Pd", "Pd", "Pd", "Pd", "Pd", "Pd", "Pd", "Pd", "Pd", "Pd", "Pd", "Pd", "Pd", "Pd", "Pd", "Pd", "Pd", "Pd", "Pd", "Pd", "Pd", "Pd", "Pd", "Pd", "Pd", "Pd", "Pd", "Pd", "Pd", "Pd", "Pd", "Pd", "Pd", "Pd", "Pd", "Pd", "Pd", "Pd", "Pd", "Pd", "Pd", "Pd", "Pd", "Pd", "Pd", "Pd", "Pd", "Pd", "Pd", "Pd", "Pd", "Pd", "Pd", "Pd", "Pd", "Pd", "Pd", "Pd", "Pd", "Pd", "Pd", "Pd", "Pd", "Pd", "Pd", "Pd", "Pd", "Pd", "Pd", "Pd", "Pd", "Pd", "Pd", "Pd", "Pd", "Pd", "Pd", "Pd", "Pd", "Pd", "Pd", "Pd", "Pd", "Pd", "Pd", "Pd", "Pd", "Pd", "Pd", "Pd", "Pd", "Pd", "Pd", "Pd", "Pd"], "cell": [[8.290332, -2.763444, 0.0], [2.763444, 8.290332, 0.0], [0.0, 0.0, 20.149965]], "positions": [[8.561936, 2.984952, 16.293233], [3.117452, 2.924397, 16.293233], [2.974493, 5.665992, 16.293233], [0.293453, 0.078549, 16.293233], [8.57286, 0.150028, 16.050389], [9.954582, 4.295194, 18.257148], [4.439693, 4.324836, 18.194437], [7.22078, 1.519752, 18.194437], [1.634609, 1.543749, 18.194437], [1.652252, 4.265553, 18.194437], [0.287101, 0.160391, 0.010565], [8.57286, 0.150028, 0.010565], [8.568288, 2.90311, 0.010565], [3.03561, 2.918045, 0.010565], [3.056334, 5.672344, 0.010565], [1.634609, 1.543749, 1.976659], [1.652252, 4.265553, 1.976659], [9.954582, 4.295194, 1.913948], [4.439693, 4.324836, 1.976659], [7.22078, 1.519752, 1.976659], [3.117452, 2.924397, 3.877863], [2.974493, 5.665992, 3.877863], [5.820341, 2.841993, 3.877863], [8.57286, 0.150028, 4.120707], [8.561936, 2.984952, 3.877863], [8.244889, 2.03381, 13.952845], [2.16631, 3.241444, 13.952845], [9.954582, 4.295194, 14.19569], [6.689079, -0.177943, 13.952845], [0.6105, 1.029691, 13.952845], [1.948781, 5.15514, 12.051642], [4.143164, 3.435249, 12.051642], [6.331193, 1.816281, 12.051642], [8.57286, 0.150028, 11.988931], [8.051084, 4.010664, 12.051642], [6.627417, -0.123757, 10.085548], [0.556313, 0.968029, 10.085548], [8.299075, 2.095472, 10.085548], [2.227972, 3.187257, 10.085548], [9.954582, 4.295194, 10.085548], [8.57286, 0.150028, 8.182165], [2.524196, 1.24722, 8.119454], [1.948781, 5.15514, 8.119454], [4.143164, 3.435249, 8.119454], [6.331193, 1.816281, 8.119454], [2.16631, 3.241444, 6.21825], [9.954582, 4.295194, 5.975406], [6.689079, -0.177943, 6.21825], [0.6105, 1.029691, 6.21825], [8.244889, 2.03381, 6.21825], [3.035048, 0.221508, 16.293233], [8.64434, 5.687841, 16.293233], [5.737937, 0.139104, 16.293233], [5.820341, 2.841993, 16.293233], [5.809416, 5.676916, 16.050389], [4.427694, 1.53175, 18.257148], [7.203137, -1.202052, 18.194437], [4.457336, 7.04664, 18.194437], [7.161497, 4.307193, 18.194437], [4.415696, -1.261335, 18.194437], [5.813989, 2.923835, 0.010565], [5.809416, 5.676916, 0.010565], [3.0414, 0.139666, 0.010565], [8.562498, 5.681489, 0.010565], [5.819778, 0.145456, 0.010565], [7.161497, 4.307193, 1.976659], [4.415696, -1.261335, 1.976659], [4.427694, 1.53175, 1.913948], [7.203137, -1.202052, 1.976659], [4.457336, 7.04664, 1.976659], [8.64434, 5.687841, 3.877863], [5.737937, 0.139104, 3.877863], [0.293453, 0.078549, 3.877863], [5.809416, 5.676916, 4.120707], [3.035048, 0.221508, 3.877863], [2.718001, -0.729634, 13.952845], [7.693198, 6.004888, 13.952845], [4.427694, 1.53175, 14.19569], [3.925635, 5.348945, 13.952845], [6.137388, 3.793135, 13.952845], [4.712225, -0.371748, 12.051642], [6.906608, -2.091639, 12.051642], [3.567749, 7.343169, 12.051642], [5.809416, 5.676916, 11.988931], [2.524196, 1.24722, 12.051642], [3.863973, 5.403131, 10.085548], [6.083201, 3.731473, 10.085548], [2.772187, -0.667972, 10.085548], [7.75486, 5.950701, 10.085548], [4.427694, 1.53175, 10.085548], [5.809416, 5.676916, 8.182165], [8.051084, 4.010664, 8.119454], [4.712225, -0.371748, 8.119454], [6.906608, -2.091639, 8.119454], [3.567749, 7.343169, 8.119454], [7.693198, 6.004888, 6.21825], [4.427694, 1.53175, 5.975406], [3.925635, 5.348945, 6.21825], [6.137388, 3.793135, 6.21825], [2.718001, -0.729634, 6.21825]]}}, {"cell": "Σ5(100) twist boundary with one In", "site": "in place of one Pd, 0.0 Å from site 1, with like sites only 2.55 Å apart, 10 neighbours at 2.57–2.87 Å and the next at 3.45", "energy_from_the_grain_eV": -0.105, "k_mesh": [4, 4, 2], "energy_eV": -697194.3139329484, "stress_GPa": [[1.7201, 0.0106, -0.0987], [0.0106, 1.6743, 0.0546], [-0.0987, 0.0546, -0.7857]], "total_site_moment_bohr_magnetons": 0.0, "start_made_by": "relaxation in the learned potential PET-OMat", "start_angstrom": {"symbols": ["Pd", "Pd", "Pd", "Pd", "Pd", "Pd", "Pd", "Pd", "Pd", "Pd", "Pd", "Pd", "Pd", "Pd", "Pd", "Pd", "Pd", "Pd", "Pd", "Pd", "Pd", "Pd", "Pd", "Pd", "Pd", "Pd", "Pd", "Pd", "Pd", "Pd", "Pd", "Pd", "Pd", "Pd", "Pd", "Pd", "Pd", "Pd", "Pd", "Pd", "Pd", "Pd", "Pd", "Pd", "Pd", "Pd", "Pd", "Pd", "Pd", "Pd", "Pd", "In", "Pd", "Pd", "Pd", "Pd", "Pd", "Pd", "Pd", "Pd", "Pd", "Pd", "Pd", "Pd", "Pd", "Pd", "Pd", "Pd", "Pd", "Pd", "Pd", "Pd", "Pd", "Pd", "Pd", "Pd", "Pd", "Pd", "Pd", "Pd", "Pd", "Pd", "Pd", "Pd", "Pd", "Pd", "Pd", "Pd", "Pd", "Pd", "Pd", "Pd", "Pd", "Pd", "Pd", "Pd", "Pd", "Pd", "Pd", "Pd"], "cell": [[8.290332, -2.763444, 0.0], [2.763444, 8.290332, 0.0], [0.0, 0.0, 20.149965]], "positions": [[8.588267, 2.947317, 16.303704], [3.139195, 2.924776, 16.29771], [2.986708, 5.645331, 16.304803], [0.372895, 0.036288, 16.27867], [8.58662, 0.112004, 16.050971], [9.988694, 4.285802, 18.272285], [4.464714, 4.328908, 18.213597], [7.247846, 1.532295, 18.217308], [1.666861, 1.535881, 18.200557], [1.678093, 4.25443, 18.214066], [0.313395, 0.162414, 0.024467], [8.60308, 0.15334, 0.030834], [8.595802, 2.908088, 0.026612], [3.059706, 2.919315, 0.032102], [3.08947, 5.668212, 0.033132], [1.653545, 1.550419, 1.997635], [1.67773, 4.270051, 1.994453], [9.978498, 4.30037, 1.926869], [4.467468, 4.325383, 1.99652], [7.244894, 1.52357, 1.98815], [3.138271, 2.931485, 3.895757], [2.993906, 5.672016, 3.883022], [5.845641, 2.842035, 3.889618], [8.581091, 0.153575, 4.131103], [8.585318, 2.989481, 3.8861], [8.215826, 2.026927, 13.953768], [2.151179, 3.243543, 13.960267], [9.931377, 4.285891, 14.187516], [6.657403, -0.178193, 13.944187], [0.570007, 1.04175, 13.938071], [1.9235, 5.152853, 12.050106], [4.116401, 3.437965, 12.046969], [6.306857, 1.816998, 12.043085], [8.549541, 0.154928, 11.983765], [8.023788, 4.005182, 12.041767], [6.600951, -0.119531, 10.081446], [0.532735, 0.972274, 10.083369], [8.275929, 2.09602, 10.08079], [2.203524, 3.188705, 10.082191], [9.928466, 4.29704, 10.083977], [8.551459, 0.153933, 8.182926], [2.502632, 1.250607, 8.11757], [1.92347, 5.159114, 8.117709], [4.118537, 3.437778, 8.119772], [6.308723, 1.81965, 8.121151], [2.146293, 3.245372, 6.220361], [9.942548, 4.298448, 5.98164], [6.670115, -0.175791, 6.227452], [0.585972, 1.036542, 6.227525], [8.219062, 2.039259, 6.218579], [3.100981, 0.227822, 16.300363], [8.682003, 5.711418, 16.260223], [5.780851, 0.211069, 16.314533], [5.845278, 2.890951, 16.301517], [5.807697, 5.698772, 16.042719], [4.455162, 1.546772, 18.277242], [7.245119, -1.202514, 18.19697], [4.489552, 7.045128, 18.211357], [7.18871, 4.32047, 18.205017], [4.445932, -1.246019, 18.208223], [5.836882, 2.926103, 0.035092], [5.839897, 5.681216, 0.028774], [3.062275, 0.149243, 0.031407], [8.591787, 5.686144, 0.024361], [5.847138, 0.149305, 0.024967], [7.187554, 4.312361, 1.992166], [4.43991, -1.258454, 1.988232], [4.446333, 1.534264, 1.931984], [7.226329, -1.199782, 1.989573], [4.48151, 7.050694, 1.989334], [8.664265, 5.696298, 3.893617], [5.756859, 0.144496, 3.881838], [0.315624, 0.078129, 3.890217], [5.820799, 5.6809, 4.130906], [3.057723, 0.224017, 3.886182], [2.679256, -0.712538, 13.95992], [7.65649, 6.004272, 13.909644], [4.420709, 1.538162, 14.195013], [3.904392, 5.353636, 13.949065], [6.10974, 3.791907, 13.938856], [4.676283, -0.359464, 12.041912], [6.878056, -2.087387, 12.037637], [3.540217, 7.347381, 12.047922], [5.766211, 5.681574, 11.973358], [2.498185, 1.254069, 12.052363], [3.831755, 5.405781, 10.077083], [6.056718, 3.734319, 10.081322], [2.744886, -0.661456, 10.081225], [7.72681, 5.954354, 10.084669], [4.400599, 1.53777, 10.080573], [5.78711, 5.682373, 8.1847], [8.028913, 4.0143, 8.120758], [4.687583, -0.36808, 8.119472], [6.881537, -2.088583, 8.123732], [3.544017, 7.34799, 8.12126], [7.674148, 6.008032, 6.221741], [4.416618, 1.534281, 5.980218], [3.907618, 5.352267, 6.227464], [6.113926, 3.800345, 6.227791], [2.692498, -0.724488, 6.218668]]}, "relaxed_by_dft_angstrom": {"symbols": ["Pd", "Pd", "Pd", "Pd", "Pd", "Pd", "Pd", "Pd", "Pd", "Pd", "Pd", "Pd", "Pd", "Pd", "Pd", "Pd", "Pd", "Pd", "Pd", "Pd", "Pd", "Pd", "Pd", "Pd", "Pd", "Pd", "Pd", "Pd", "Pd", "Pd", "Pd", "Pd", "Pd", "Pd", "Pd", "Pd", "Pd", "Pd", "Pd", "Pd", "Pd", "Pd", "Pd", "Pd", "Pd", "Pd", "Pd", "Pd", "Pd", "Pd", "Pd", "In", "Pd", "Pd", "Pd", "Pd", "Pd", "Pd", "Pd", "Pd", "Pd", "Pd", "Pd", "Pd", "Pd", "Pd", "Pd", "Pd", "Pd", "Pd", "Pd", "Pd", "Pd", "Pd", "Pd", "Pd", "Pd", "Pd", "Pd", "Pd", "Pd", "Pd", "Pd", "Pd", "Pd", "Pd", "Pd", "Pd", "Pd", "Pd", "Pd", "Pd", "Pd", "Pd", "Pd", "Pd", "Pd", "Pd", "Pd", "Pd"], "cell": [[8.290332, -2.763444, 0.0], [2.763444, 8.290332, 0.0], [0.0, 0.0, 20.149965]], "positions": [[8.590929, 2.944819, 16.306346], [3.135756, 2.921754, 16.297589], [2.990542, 5.638318, 16.308474], [0.358416, 0.034028, 16.277743], [8.582235, 0.111116, 16.047861], [9.989165, 4.282331, 18.272071], [4.466348, 4.325502, 18.213952], [7.245645, 1.527977, 18.214154], [1.663588, 1.534989, 18.198436], [1.677042, 4.252422, 18.213736], [0.312947, 0.161857, 0.024119], [8.60216, 0.152578, 0.028951], [8.595738, 2.906603, 0.024176], [3.06003, 2.916523, 0.032857], [3.091249, 5.663946, 0.033863], [1.651421, 1.551191, 1.999009], [1.679594, 4.269715, 1.993894], [9.978698, 4.300759, 1.922192], [4.471903, 4.323498, 1.99895], [7.244065, 1.52223, 1.986013], [3.138957, 2.93082, 3.896372], [2.997317, 5.674801, 3.882292], [5.850168, 2.838283, 3.890227], [8.579841, 0.154225, 4.12989], [8.590779, 2.985553, 3.883078], [8.211127, 2.039043, 13.955186], [2.147617, 3.250601, 13.963775], [9.931186, 4.29272, 14.191382], [6.661128, -0.16618, 13.936161], [0.575296, 1.039834, 13.939827], [1.918987, 5.157797, 12.050976], [4.113061, 3.442137, 12.049242], [6.305593, 1.822514, 12.042027], [8.554081, 0.160902, 11.985406], [8.023562, 4.011618, 12.043446], [6.602561, -0.119539, 10.084627], [0.536302, 0.973737, 10.083953], [8.27478, 2.098731, 10.080746], [2.203155, 3.190664, 10.081463], [9.929329, 4.299399, 10.084519], [8.551802, 0.154001, 8.182659], [2.503445, 1.249183, 8.117231], [1.921581, 5.160215, 8.117057], [4.11854, 3.43742, 8.120086], [6.309824, 1.820043, 8.122749], [2.146491, 3.242715, 6.220907], [9.945674, 4.29901, 5.981592], [6.671193, -0.176821, 6.22774], [0.58577, 1.033934, 6.227911], [8.218865, 2.040159, 6.217865], [3.092921, 0.226169, 16.300254], [8.664426, 5.698373, 16.274841], [5.780967, 0.201422, 16.310288], [5.84611, 2.890112, 16.301147], [5.80507, 5.701312, 16.042282], [4.454201, 1.5456, 18.272989], [7.241846, -1.207185, 18.19032], [4.484555, 7.044739, 18.211116], [7.188721, 4.320033, 18.204328], [4.440222, -1.245683, 18.203321], [5.837379, 2.923597, 0.03481], [5.840159, 5.680848, 0.027913], [3.059982, 0.148451, 0.030846], [8.590641, 5.686894, 0.016272], [5.844001, 0.147417, 0.019799], [7.190361, 4.311699, 1.989594], [4.439177, -1.260017, 1.987729], [4.44441, 1.531217, 1.933287], [7.223472, -1.200255, 1.985268], [4.481506, 7.050122, 1.989636], [8.663617, 5.692089, 3.891863], [5.756159, 0.141796, 3.881637], [0.313415, 0.080923, 3.887863], [5.822163, 5.678688, 4.130194], [3.056263, 0.222179, 3.887658], [2.691832, -0.713342, 13.95663], [7.678193, 6.002476, 13.917459], [4.423161, 1.541826, 14.196114], [3.898974, 5.364085, 13.948699], [6.102304, 3.799344, 13.941162], [4.678507, -0.357734, 12.043771], [6.886148, -2.084437, 12.039101], [3.544543, 7.348293, 12.049478], [5.768943, 5.682932, 11.978741], [2.499434, 1.257116, 12.054086], [3.831679, 5.405996, 10.078166], [6.056486, 3.738754, 10.082946], [2.745692, -0.66206, 10.082606], [7.728305, 5.957348, 10.08757], [4.400957, 1.539606, 10.08086], [5.787572, 5.683306, 8.184694], [8.028056, 4.016058, 8.120974], [4.689043, -0.368596, 8.120291], [6.883276, -2.088548, 8.124596], [3.544986, 7.346845, 8.122224], [7.676568, 6.005674, 6.221396], [4.420031, 1.531877, 5.981241], [3.906579, 5.350976, 6.228127], [6.111344, 3.799144, 6.22877], [2.694607, -0.727485, 6.219451]]}}, {"cell": "Σ5(100) twist boundary with one In", "site": "in place of one Pd, 0.0 Å from site 2, 12 neighbours at 2.86–2.88 Å and the next at 3.85", "energy_from_the_grain_eV": -0.097, "k_mesh": [4, 4, 2], "energy_eV": -697194.3070684181, "stress_GPa": [[1.7138, 0.0, -0.0], [0.0, 1.7138, -0.0], [-0.0, -0.0, -0.7665]], "total_site_moment_bohr_magnetons": 0.0, "start_made_by": "relaxation in the learned potential PET-OMat", "start_angstrom": {"symbols": ["Pd", "Pd", "Pd", "Pd", "Pd", "Pd", "Pd", "Pd", "Pd", "Pd", "Pd", "Pd", "Pd", "Pd", "Pd", "Pd", "Pd", "Pd", "Pd", "Pd", "Pd", "Pd", "Pd", "Pd", "Pd", "Pd", "Pd", "Pd", "Pd", "Pd", "Pd", "Pd", "Pd", "Pd", "Pd", "Pd", "Pd", "Pd", "Pd", "Pd", "Pd", "Pd", "Pd", "Pd", "Pd", "Pd", "Pd", "Pd", "Pd", "Pd", "Pd", "Pd", "Pd", "Pd", "Pd", "Pd", "Pd", "Pd", "Pd", "Pd", "Pd", "Pd", "Pd", "Pd", "Pd", "Pd", "Pd", "Pd", "Pd", "Pd", "Pd", "Pd", "Pd", "Pd", "Pd", "Pd", "Pd", "In", "Pd", "Pd", "Pd", "Pd", "Pd", "Pd", "Pd", "Pd", "Pd", "Pd", "Pd", "Pd", "Pd", "Pd", "Pd", "Pd", "Pd", "Pd", "Pd", "Pd", "Pd", "Pd"], "cell": [[8.290332, -2.763444, 0.0], [2.763444, 8.290332, 0.0], [0.0, 0.0, 20.149965]], "positions": [[8.559259, 2.991206, 16.307966], [3.117104, 2.923734, 16.305456], [2.972424, 5.666067, 16.307966], [0.297563, 0.079232, 16.307966], [8.573577, 0.153497, 16.060283], [9.955299, 4.298663, 18.269852], [4.437483, 4.32614, 18.209485], [7.219333, 1.526148, 18.209485], [1.63749, 1.54429, 18.209485], [1.64589, 4.269448, 18.209513], [0.289768, 0.160186, 0.02456], [8.573577, 0.153497, 0.023707], [8.567055, 2.910252, 0.02456], [3.033371, 2.922385, 0.025362], [3.053377, 5.673863, 0.02456], [1.635403, 1.546687, 1.986522], [1.651381, 4.268663, 1.986534], [9.955299, 4.298663, 1.924899], [4.439879, 4.328228, 1.986522], [7.22142, 1.523751, 1.986522], [3.11907, 2.927852, 3.88298], [2.974106, 5.668466, 3.883164], [5.821044, 2.84456, 3.88298], [8.573577, 0.153497, 4.126689], [8.561659, 2.989525, 3.883164], [8.229872, 2.058791, 13.959563], [2.133837, 3.256087, 13.954366], [9.955299, 4.298663, 14.204107], [6.722986, -0.185649, 13.954366], [0.626951, 1.011647, 13.959563], [1.938326, 5.16087, 12.046468], [4.135524, 3.446812, 12.047838], [6.340004, 1.828106, 12.047838], [8.573577, 0.153497, 11.984282], [8.054063, 4.025304, 12.046468], [6.629971, -0.120068, 10.079786], [0.553738, 0.969242, 10.077246], [8.303084, 2.101196, 10.077246], [2.226852, 3.190505, 10.079786], [9.955299, 4.298663, 10.075613], [8.573577, 0.153497, 8.178972], [2.525402, 1.250677, 8.119154], [1.95176, 5.159773, 8.112727], [4.143869, 3.438228, 8.119154], [6.331421, 1.819761, 8.119154], [2.16782, 3.244656, 6.219798], [9.955299, 4.298663, 5.972962], [6.689003, -0.174218, 6.219798], [0.612409, 1.035217, 6.218726], [8.244414, 2.035221, 6.218726], [3.039896, 0.223912, 16.305456], [8.647842, 5.694703, 16.307966], [5.739718, 0.146704, 16.305456], [5.816927, 2.846526, 16.305456], [5.810133, 5.680385, 16.060283], [4.428411, 1.535219, 18.283917], [7.210933, -1.19901, 18.209513], [4.457626, 7.043029, 18.209513], [7.162641, 4.317741, 18.209513], [4.41934, -1.255702, 18.209485], [5.815578, 2.930259, 0.025362], [5.810133, 5.680385, 0.023707], [3.041245, 0.140179, 0.025362], [8.566889, 5.686907, 0.02456], [5.823451, 0.148053, 0.025362], [7.161855, 4.31225, 1.986534], [4.416944, -1.25779, 1.986522], [4.428411, 1.535219, 1.922583], [7.205442, -1.198225, 1.986534], [4.458412, 7.04852, 1.986534], [8.646161, 5.692304, 3.883164], [5.737753, 0.142586, 3.88298], [0.295164, 0.080913, 3.883164], [5.810133, 5.680385, 4.126689], [3.035778, 0.225878, 3.88298], [2.707543, -0.759355, 13.954366], [7.715428, 6.02409, 13.959563], [4.428411, 1.535219, 14.186284], [3.904839, 5.33668, 13.959563], [6.14928, 3.829793, 13.954366], [4.721299, -0.376374, 12.047838], [6.918497, -2.090432, 12.046468], [3.566204, 7.335466, 12.046468], [5.810133, 5.680385, 11.984282], [2.516819, 1.242332, 12.047838], [3.862434, 5.409891, 10.077246], [6.083698, 3.736779, 10.079786], [2.773124, -0.666341, 10.079786], [7.757832, 5.950878, 10.077246], [4.428411, 1.535219, 10.084248], [5.810133, 5.680385, 8.178972], [8.052966, 4.011871, 8.112727], [4.712954, -0.36779, 8.119154], [6.905063, -2.089335, 8.112727], [3.567301, 7.348899, 8.112727], [7.691858, 6.009548, 6.218726], [4.428411, 1.535219, 5.977981], [3.928409, 5.351222, 6.218726], [6.137849, 3.795811, 6.219798], [2.718974, -0.725373, 6.219798]]}, "relaxed_by_dft_angstrom": {"symbols": ["Pd", "Pd", "Pd", "Pd", "Pd", "Pd", "Pd", "Pd", "Pd", "Pd", "Pd", "Pd", "Pd", "Pd", "Pd", "Pd", "Pd", "Pd", "Pd", "Pd", "Pd", "Pd", "Pd", "Pd", "Pd", "Pd", "Pd", "Pd", "Pd", "Pd", "Pd", "Pd", "Pd", "Pd", "Pd", "Pd", "Pd", "Pd", "Pd", "Pd", "Pd", "Pd", "Pd", "Pd", "Pd", "Pd", "Pd", "Pd", "Pd", "Pd", "Pd", "Pd", "Pd", "Pd", "Pd", "Pd", "Pd", "Pd", "Pd", "Pd", "Pd", "Pd", "Pd", "Pd", "Pd", "Pd", "Pd", "Pd", "Pd", "Pd", "Pd", "Pd", "Pd", "Pd", "Pd", "Pd", "Pd", "In", "Pd", "Pd", "Pd", "Pd", "Pd", "Pd", "Pd", "Pd", "Pd", "Pd", "Pd", "Pd", "Pd", "Pd", "Pd", "Pd", "Pd", "Pd", "Pd", "Pd", "Pd", "Pd"], "cell": [[8.290332, -2.763444, 0.0], [2.763444, 8.290332, 0.0], [0.0, 0.0, 20.149965]], "positions": [[8.565326, 2.984148, 16.310472], [3.114407, 2.925291, 16.302992], [2.979482, 5.672133, 16.310472], [0.291497, 0.08629, 16.310472], [8.573577, 0.153497, 16.058155], [9.955299, 4.298663, 18.271911], [4.439711, 4.325878, 18.207113], [7.21907, 1.523919, 18.207113], [1.637752, 1.546519, 18.207113], [1.647039, 4.270947, 18.211553], [0.291742, 0.15942, 0.025643], [8.573577, 0.153497, 0.023192], [8.56508, 2.911018, 0.025643], [3.034953, 2.921272, 0.023276], [3.052612, 5.671888, 0.025643], [1.636527, 1.545632, 1.985941], [1.6493, 4.267686, 1.986338], [9.955299, 4.298663, 1.925575], [4.438825, 4.327103, 1.985941], [7.220295, 1.524806, 1.985941], [3.116939, 2.925661, 3.883129], [2.973026, 5.666859, 3.883173], [5.818853, 2.846691, 3.883129], [8.573577, 0.153497, 4.126087], [8.560051, 2.990604, 3.883173], [8.236451, 2.059141, 13.959199], [2.142906, 3.253075, 13.950686], [9.955299, 4.298663, 14.206845], [6.713917, -0.182637, 13.950686], [0.620371, 1.011297, 13.959199], [1.939767, 5.161794, 12.045897], [4.140416, 3.447267, 12.050263], [6.340459, 1.823215, 12.050263], [8.573577, 0.153497, 11.987003], [8.054986, 4.023863, 12.045897], [6.629148, -0.121482, 10.082245], [0.554714, 0.970254, 10.078234], [8.302109, 2.100184, 10.078234], [2.227675, 3.191919, 10.082245], [9.955299, 4.298663, 10.072989], [8.573577, 0.153497, 8.179608], [2.525841, 1.252217, 8.119985], [1.952545, 5.159063, 8.112652], [4.14541, 3.437789, 8.119985], [6.330981, 1.818221, 8.119985], [2.169329, 3.244708, 6.221044], [9.955299, 4.298663, 5.973729], [6.687493, -0.17427, 6.221044], [0.610759, 1.036609, 6.218524], [8.246063, 2.033829, 6.218524], [3.038339, 0.221215, 16.302992], [8.640785, 5.688636, 16.310472], [5.742415, 0.145147, 16.302992], [5.818483, 2.849223, 16.302992], [5.810133, 5.680385, 16.058155], [4.428411, 1.535219, 18.276235], [7.209784, -1.200509, 18.211553], [4.456127, 7.044178, 18.211553], [7.164139, 4.316592, 18.211553], [4.417111, -1.25544, 18.207113], [5.814464, 2.928677, 0.023276], [5.810133, 5.680385, 0.023192], [3.042359, 0.141761, 0.023276], [8.567654, 5.688882, 0.025643], [5.82187, 0.149166, 0.023276], [7.160878, 4.31433, 1.986338], [4.417998, -1.256665, 1.985941], [4.428411, 1.535219, 1.922901], [7.207523, -1.197248, 1.986338], [4.459389, 7.04644, 1.986338], [8.64724, 5.693911, 3.883173], [5.739884, 0.144777, 3.883129], [0.296771, 0.079834, 3.883173], [5.810133, 5.680385, 4.126087], [3.03797, 0.223747, 3.883129], [2.710555, -0.750286, 13.950686], [7.715777, 6.017511, 13.959199], [4.428411, 1.535219, 14.181461], [3.90449, 5.343259, 13.959199], [6.146268, 3.820724, 13.950686], [4.716407, -0.376829, 12.050263], [6.917056, -2.091356, 12.045897], [3.56528, 7.336907, 12.045897], [5.810133, 5.680385, 11.987003], [2.516363, 1.247223, 12.050263], [3.863447, 5.408917, 10.078234], [6.085112, 3.735956, 10.082245], [2.771711, -0.665518, 10.082245], [7.75682, 5.951853, 10.078234], [4.428411, 1.535219, 10.088266], [5.810133, 5.680385, 8.179608], [8.052255, 4.011086, 8.112652], [4.711413, -0.367351, 8.119985], [6.904278, -2.088625, 8.112652], [3.568011, 7.349684, 8.112652], [7.690465, 6.007899, 6.218524], [4.428411, 1.535219, 5.977736], [3.929801, 5.352871, 6.218524], [6.1379, 3.794301, 6.221044], [2.718923, -0.723863, 6.221044]]}}, {"cell": "Σ5(100) twist boundary with one In", "site": "in place of one Pd, 0.0 Å from site 3, with like sites only 2.72 Å apart, 12 neighbours at 2.72–2.88 Å and the next at 3.84", "energy_from_the_grain_eV": -0.082, "k_mesh": [4, 4, 2], "energy_eV": -697194.2912004283, "stress_GPa": [[1.6814, -0.0094, -0.0638], [-0.0094, 1.7237, -0.0631], [-0.0638, -0.0631, -0.7768]], "total_site_moment_bohr_magnetons": 0.0, "start_made_by": "relaxation in the learned potential PET-OMat", "start_angstrom": {"symbols": ["Pd", "Pd", "Pd", "Pd", "Pd", "Pd", "Pd", "Pd", "Pd", "Pd", "Pd", "Pd", "Pd", "Pd", "Pd", "Pd", "Pd", "Pd", "Pd", "Pd", "Pd", "Pd", "Pd", "Pd", "Pd", "Pd", "Pd", "Pd", "Pd", "Pd", "Pd", "Pd", "Pd", "Pd", "Pd", "Pd", "Pd", "Pd", "Pd", "Pd", "Pd", "Pd", "Pd", "Pd", "Pd", "Pd", "Pd", "Pd", "Pd", "Pd", "Pd", "Pd", "Pd", "Pd", "Pd", "Pd", "Pd", "Pd", "Pd", "Pd", "Pd", "Pd", "Pd", "Pd", "Pd", "Pd", "Pd", "Pd", "Pd", "Pd", "Pd", "Pd", "Pd", "Pd", "Pd", "Pd", "Pd", "Pd", "Pd", "Pd", "In", "Pd", "Pd", "Pd", "Pd", "Pd", "Pd", "Pd", "Pd", "Pd", "Pd", "Pd", "Pd", "Pd", "Pd", "Pd", "Pd", "Pd", "Pd", "Pd"], "cell": [[8.290332, -2.763444, 0.0], [2.763444, 8.290332, 0.0], [0.0, 0.0, 20.149965]], "positions": [[8.573615, 3.000321, 16.30201], [3.125902, 2.947406, 16.3043], [2.989563, 5.686169, 16.310007], [0.315154, 0.093646, 16.306706], [8.589839, 0.165141, 16.077079], [9.96895, 4.30986, 18.268841], [4.452173, 4.339631, 18.208104], [7.234898, 1.538224, 18.208434], [1.651366, 1.561315, 18.207724], [1.665123, 4.284299, 18.209428], [0.301296, 0.174675, 0.019991], [8.586345, 0.164925, 0.020613], [8.580384, 2.919277, 0.020113], [3.047848, 2.933488, 0.021019], [3.06934, 5.687815, 0.019396], [1.64614, 1.557177, 1.983133], [1.662855, 4.278436, 1.981198], [9.964468, 4.309592, 1.918817], [4.451626, 4.337919, 1.979708], [7.232589, 1.533829, 1.980479], [3.130015, 2.938791, 3.87901], [2.983707, 5.679143, 3.872206], [5.830978, 2.853108, 3.876101], [8.577581, 0.157944, 4.119841], [8.570881, 2.99892, 3.878214], [8.24259, 2.035912, 13.965624], [2.147156, 3.229994, 13.963247], [9.961126, 4.293538, 14.207405], [6.704074, -0.181223, 13.981218], [0.596378, 1.025225, 13.958399], [1.936863, 5.143793, 12.053418], [4.12291, 3.420076, 12.052323], [6.327843, 1.817249, 12.05551], [8.556097, 0.152414, 11.991145], [8.050765, 4.005586, 12.055665], [6.621247, -0.126898, 10.073799], [0.542355, 0.96175, 10.080736], [8.290884, 2.090622, 10.079137], [2.213792, 3.180773, 10.080018], [9.946647, 4.285821, 10.082219], [8.572106, 0.146921, 8.170683], [2.515178, 1.241973, 8.113397], [1.939307, 5.149525, 8.108886], [4.131574, 3.43599, 8.108933], [6.321385, 1.810247, 8.112657], [2.159653, 3.237314, 6.209292], [9.947006, 4.294101, 5.96745], [6.680966, -0.186366, 6.21488], [0.601186, 1.029252, 6.217346], [8.232699, 2.026444, 6.20644], [3.055752, 0.236939, 16.312857], [8.670541, 5.710257, 16.31218], [5.75367, 0.160259, 16.316863], [5.829516, 2.856994, 16.30938], [5.821976, 5.679253, 16.06823], [4.439859, 1.549415, 18.272233], [7.221871, -1.185477, 18.210931], [4.472519, 7.061939, 18.207557], [7.177153, 4.32263, 18.204942], [4.430803, -1.248341, 18.206138], [5.826897, 2.939333, 0.019907], [5.823676, 5.691197, 0.018632], [3.054422, 0.153823, 0.019107], [8.576539, 5.696738, 0.018573], [5.832635, 0.160426, 0.019112], [7.173557, 4.323148, 1.982214], [4.426994, -1.247864, 1.981449], [4.437773, 1.544899, 1.918173], [7.214366, -1.189246, 1.980755], [4.469857, 7.059988, 1.979983], [8.655082, 5.705652, 3.882385], [5.748094, 0.154577, 3.874861], [0.303775, 0.087454, 3.877382], [5.814682, 5.686977, 4.120961], [3.045131, 0.232896, 3.880232], [2.663564, -0.754276, 13.994017], [7.680573, 5.960319, 13.975871], [4.412785, 1.538288, 14.21887], [3.906718, 5.312153, 13.965276], [6.122785, 3.774595, 13.955966], [4.684534, -0.374199, 12.091549], [6.906677, -2.09976, 12.055832], [3.560717, 7.320682, 12.055871], [5.793474, 5.651385, 11.993131], [2.490694, 1.239531, 12.057324], [3.851472, 5.390979, 10.080788], [6.075176, 3.723153, 10.079802], [2.74992, -0.680929, 10.074365], [7.746994, 5.939506, 10.079173], [4.411293, 1.531845, 10.076096], [5.799168, 5.671281, 8.176403], [8.044607, 3.997965, 8.108699], [4.700803, -0.376093, 8.109923], [6.893961, -2.096866, 8.115686], [3.549345, 7.336549, 8.108803], [7.682951, 5.997932, 6.216465], [4.424008, 1.532107, 5.971395], [3.917198, 5.347521, 6.210204], [6.127142, 3.792048, 6.217286], [2.706335, -0.731019, 6.21304]]}, "relaxed_by_dft_angstrom": {"symbols": ["Pd", "Pd", "Pd", "Pd", "Pd", "Pd", "Pd", "Pd", "Pd", "Pd", "Pd", "Pd", "Pd", "Pd", "Pd", "Pd", "Pd", "Pd", "Pd", "Pd", "Pd", "Pd", "Pd", "Pd", "Pd", "Pd", "Pd", "Pd", "Pd", "Pd", "Pd", "Pd", "Pd", "Pd", "Pd", "Pd", "Pd", "Pd", "Pd", "Pd", "Pd", "Pd", "Pd", "Pd", "Pd", "Pd", "Pd", "Pd", "Pd", "Pd", "Pd", "Pd", "Pd", "Pd", "Pd", "Pd", "Pd", "Pd", "Pd", "Pd", "Pd", "Pd", "Pd", "Pd", "Pd", "Pd", "Pd", "Pd", "Pd", "Pd", "Pd", "Pd", "Pd", "Pd", "Pd", "Pd", "Pd", "Pd", "Pd", "Pd", "In", "Pd", "Pd", "Pd", "Pd", "Pd", "Pd", "Pd", "Pd", "Pd", "Pd", "Pd", "Pd", "Pd", "Pd", "Pd", "Pd", "Pd", "Pd", "Pd"], "cell": [[8.290332, -2.763444, 0.0], [2.763444, 8.290332, 0.0], [0.0, 0.0, 20.149965]], "positions": [[8.575203, 3.003603, 16.300142], [3.122303, 2.941718, 16.304058], [2.990439, 5.684711, 16.309354], [0.315366, 0.096275, 16.306267], [8.590797, 0.166706, 16.075642], [9.96779, 4.311419, 18.265678], [4.452205, 4.338172, 18.206025], [7.235735, 1.540926, 18.207419], [1.651857, 1.561172, 18.2073], [1.665205, 4.284917, 18.207507], [0.301006, 0.174953, 0.018972], [8.586562, 0.166927, 0.019815], [8.579866, 2.921236, 0.019048], [3.048958, 2.933252, 0.020772], [3.067851, 5.687064, 0.019064], [1.646292, 1.557295, 1.982643], [1.662648, 4.278428, 1.980966], [9.964066, 4.309964, 1.918129], [4.452432, 4.338062, 1.980243], [7.23255, 1.534596, 1.980607], [3.129629, 2.937556, 3.878067], [2.985065, 5.680591, 3.871735], [5.830946, 2.853125, 3.877564], [8.578242, 0.155294, 4.117944], [8.572128, 2.996688, 3.878072], [8.242878, 2.038737, 13.964929], [2.150668, 3.230238, 13.961055], [9.962046, 4.297065, 14.203728], [6.692734, -0.178464, 13.977813], [0.588381, 1.026335, 13.955136], [1.936503, 5.146008, 12.05469], [4.123105, 3.422068, 12.052229], [6.321745, 1.808628, 12.055664], [8.55464, 0.153603, 11.995021], [8.048459, 4.00491, 12.052566], [6.619125, -0.130944, 10.076449], [0.546879, 0.963178, 10.083926], [8.288251, 2.088049, 10.081875], [2.214217, 3.1799, 10.083353], [9.945957, 4.287951, 10.08409], [8.57572, 0.146359, 8.170981], [2.516423, 1.24194, 8.112586], [1.938453, 5.149095, 8.109029], [4.133324, 3.436665, 8.111619], [6.322293, 1.806353, 8.115579], [2.16312, 3.235626, 6.209375], [9.947944, 4.293404, 5.968843], [6.681968, -0.187976, 6.217451], [0.603177, 1.028021, 6.216388], [8.234474, 2.025173, 6.206777], [3.056698, 0.228154, 16.316944], [8.669625, 5.715434, 16.308384], [5.759765, 0.162754, 16.320184], [5.831875, 2.860613, 16.306515], [5.819916, 5.678641, 16.066049], [4.440865, 1.551128, 18.269321], [7.223188, -1.184273, 18.210949], [4.469462, 7.060147, 18.207045], [7.177171, 4.325615, 18.202326], [4.430091, -1.247077, 18.205422], [5.827338, 2.939387, 0.019309], [5.823298, 5.69066, 0.017371], [3.05378, 0.153857, 0.017669], [8.575777, 5.698307, 0.017512], [5.831598, 0.161252, 0.018643], [7.173293, 4.323355, 1.982407], [4.4264, -1.247836, 1.98214], [4.4378, 1.54401, 1.919033], [7.213664, -1.188436, 1.979515], [4.469882, 7.060315, 1.979267], [8.654116, 5.70483, 3.882674], [5.749836, 0.154497, 3.876872], [0.302258, 0.088333, 3.876401], [5.815852, 5.685116, 4.122457], [3.045082, 0.231115, 3.881352], [2.672931, -0.746131, 13.990036], [7.679488, 5.95394, 13.969805], [4.413659, 1.538247, 14.219628], [3.905866, 5.322376, 13.964187], [6.116173, 3.770738, 13.948114], [4.679662, -0.37649, 12.089916], [6.904173, -2.096371, 12.055356], [3.563216, 7.323928, 12.05453], [5.79195, 5.652283, 11.994514], [2.495396, 1.241456, 12.060989], [3.850616, 5.392236, 10.081915], [6.072952, 3.721721, 10.082651], [2.751107, -0.679895, 10.076788], [7.745064, 5.943642, 10.084259], [4.410325, 1.527066, 10.077955], [5.799424, 5.670899, 8.177433], [8.042936, 3.996662, 8.113191], [4.699866, -0.378973, 8.112794], [6.896049, -2.09651, 8.118126], [3.549006, 7.336399, 8.109], [7.686283, 5.992611, 6.219387], [4.426022, 1.531484, 5.973617], [3.917968, 5.346882, 6.209939], [6.12665, 3.788624, 6.220408], [2.711422, -0.733649, 6.214687]]}}], "run_times": ["r²SCAN equation of state in the DFT code (1 atoms): 6 s on 16 vCPUs (AMD EPYC).", "vibrations with the learned potential PET-OMat (108 atoms): 68 s on 16 vCPUs (Intel Xeon).", "search for sites, and vibrations, with the learned potential PET-OMat, 4 runs (88 to 108 atoms): 103 to 191 s each on 16 vCPUs (AMD EPYC).", "r²SCAN relaxation, 14 runs (88 to 108 atoms): 31 to 755 s each on 16 vCPUs (AMD EPYC, Intel Xeon).", "search for the boundary's structure with the learned potential PET-OMat, 3 runs (88 to 100 atoms): 54 to 67 s each on 16 vCPUs (AMD EPYC, Intel Xeon)."]}